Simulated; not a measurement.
{"material": "Si in Ru at 400 K", "family": "solutes at the grain boundaries of liners, plugs and other chip metals", "design": {"metal": "Ru", "solute": "Si", "kelvin": 400}, "subject": "A solute's segregation to high-angle grain boundaries of a metal", "method": "The DFT code: r²SCAN with PAW at 420 eV and Gaussian smearing of 0.2 eV, extrapolated to none, with spin where the host is Co, and a starting spin on solutes that may keep one. One solute lies in a crystal of 96 to 128 atoms, or at one of three high-angle boundaries in a periodic bicrystal of 80 to 112. The learned potential PET-OMat (or PET-MAD, for Ti, and for O and F in Co, Mo and W) picks up to four sites at each, and DFT relaxes them. The boundaries' widths, the harmonic vibrations and the thermal expansion come from such a potential. White and Coghlan's isotherm combines the sites. Each energy is corrected, from DFT's stress, for the strain that the cell would release if the grain could swell or the boundary widen. The boundary's stiffness is the potential's.", "check_against_measurements": {"summary": "No usable free energy of one solute was found measured in any of these metals, so the checks are on others. On fourteen pairs in Cu, Ni, Al, Pt and Nb, the change between two solutes was 0.28 eV off, against 0.46 for predicting no change, and on ten in Fe it was 0.55 against 0.35, mostly since P and S were 1.1 and 0.7 eV too strong, with nearly every large change in the right direction. The measured values were about 0.6 of ours, so the error grows with the strength. Four pairs in hcp metals were checked, which is too few for a verdict. Ca and Y in Mg (−0.37 and −0.25 eV) were near the −0.32 and −0.27 that we derived from single boundaries' profiles (Mouhib 2024, whose own value from the peak is about −0.16, and Robson 2016). Co and Cr in Zr were too strong by 1.2 and 0.5 eV, against tracer diffusion's −0.07 and 0 (Corvalán Moya 2007), and the cause is unchecked. In an as-grown Ru film, which needn't be at equilibrium, one impurity that segregates in our calculation wasn't enriched at the boundaries (Wang and co-workers). Nothing checks the deepest site or the added volume, and the clean boundaries' energies, which the reports print, failed a check against hot metals, by threefold in W and Mo.", "properties": {"free energy of segregation to the boundaries": {"bar": "unchecked", "least_change_taken_as_resolved": "0.7 eV"}}, "failed": {"a clean boundary's energy": "an error in a change of 0.60 in the logarithm, against a bar of 0.30 and 0.50 for predicting no change"}}, "limits": "Three ordered boundaries stand for a polycrystal's. The sites fill independently, so solutes neither attract nor repel one another, beyond their own images 5 to 10 Å away. Whether the solute would dissolve or precipitate isn't tested. A site is set aside if the boundary rebuilds around it and stays so without the solute. In the small cell one grain can slide about 1 Å towards a solute. Such sites are kept, and their number is rough. A solute with no preference comes out near −0.05 eV, since the sites that are counted can make several monolayers. The boundaries in Ti, hcp Co and Au include twins or other boundaries of low energy, since some that are more general rebuild in the potential. r²SCAN in the DFT code gives hcp Co a fault of −75 mJ/m², against a measured 27 (Korner 1983), and magnetises Pd, which is held nonmagnetic here. The causes are unchecked. A solute with spin starts from one state in each cell, and no lower one is sought. In test cells of non-magnetic metals, of which only Cu's had a grain boundary, other starts lowered none by more than 0.13 eV, except Co in Au (0.7 eV). At the twist boundaries of Ti and hcp Co, the k-mesh lacks some of the cell's symmetry along its long axis, which the DFT code may warn of. The effect wasn't measured.", "values": [{"property": "volume that one dissolved atom adds", "value": -1.008, "unit": "Å³"}, {"property": "free energy of segregation to the boundaries", "value": -0.695, "unit": "eV"}, {"property": "segregation energy at the deepest site that was calculated", "value": -1.092, "unit": "eV"}], "free_energy_of_segregation_eV_by_kelvin": {"400": -0.695, "500": -0.683, "600": -0.673, "700": -0.663, "800": -0.654, "900": -0.645}, "report": "Ru is hcp here, with a = 2.704 Å, c = 4.262 Å and a bulk modulus of 339 GPa.\nIn the grain, Si (in place of one Ru, 12 neighbours at 2.64–2.71 Å and the next at 3.78) changes the volume by -1.01 Å³, or -7% of one Ru atom's. The learned potential PET-OMat relaxed that cell, and r²SCAN relaxed it further.\nThe energy to move one Si from the grain to each site, without vibrations, so that a negative one attracts it. The learned potential PET-OMat picked and first relaxed these sites, and r²SCAN in the DFT code relaxed them further wherever its forces asked for that. A site's number names a place in that clean boundary, and is the same for every solute in this metal. Its count can take in other sites that are nearly alike.\n  Σ7(21-30) tilt, clean 1.90 J/m² at 0 K:\n    -1.09 eV, counted as 6.6 sites/nm² (in place of one Ru, 0.2 Å from site 1, 10 neighbours at 2.42–2.68 Å and the next at 3.49)\n    -0.80 eV, counted as 6.6 sites/nm² (in place of one Ru, 0.1 Å from site 2, 10 neighbours at 2.50–2.84 Å and the next at 3.59)\n    -0.40 eV, counted as 6.6 sites/nm² (in place of one Ru, 0.3 Å from site 3, 9 neighbours at 2.39–2.73 Å and the next at 3.34)\n  (11-22) twin, clean 0.77 J/m² at 0 K:\n    -0.33 eV, counted as 16.9 sites/nm² (in place of one Ru, 0.1 Å from site 1, with like sites only 2.50 Å apart, 11 neighbours at 2.49–2.77 Å and the next at 3.68)\n    -0.18 eV, counted as 16.9 sites/nm² (in place of one Ru, 0.1 Å from site 3, with like sites only 2.65 Å apart, 12 neighbours at 2.57–2.81 Å and the next at 3.72)\n    -0.06 eV, counted as 25.4 sites/nm² (in place of one Ru, 0.0 Å from site 2, with like sites only 2.65 Å apart, 12 neighbours at 2.59–2.73 Å and the next at 3.74)\n  Σ7(0001) twist, clean 1.19 J/m² at 0 K:\n    -0.67 eV, counted as 2.3 sites/nm² (in place of one Ru, 0.2 Å from site 2, 10 neighbours at 2.41–2.84 Å and the next at 3.16)\n    -0.65 eV, counted as 15.8 sites/nm² (in place of one Ru, 0.2 Å from site 6, 10 neighbours at 2.41–2.81 Å and the next at 3.17)\n    -0.31 eV, counted as 1.1 sites/nm² (in place of one Ru, with the grains slid, 12 neighbours at 2.60–2.71 Å and the next at 3.75)\nTo the three boundaries together, at 400 K and a quarter of a monolayer, the free energy of segregation is -0.70 eV. It would be -0.73 without the vibrations and thermal expansion, which are the learned potential's, on the structures that it relaxed.", "cells": [{"cell": "clean grain", "k_mesh": [5, 5, 5], "energy_eV": -565507.420461315, "stress_GPa": [[-0.1759, 0.0, -0.0], [0.0, -0.1759, -0.0], [-0.0, -0.0, -0.1115]], "total_site_moment_bohr_magnetons": 0.0, "start_made_by": "the ideal lattice", "start_angstrom": {"symbols": ["Ru", "Ru", "Ru", "Ru", "Ru", "Ru", "Ru", "Ru", "Ru", "Ru", "Ru", "Ru", "Ru", "Ru", "Ru", "Ru", "Ru", "Ru", "Ru", "Ru", "Ru", "Ru", "Ru", "Ru", "Ru", "Ru", "Ru", "Ru", "Ru", "Ru", "Ru", "Ru", "Ru", "Ru", "Ru", "Ru", "Ru", "Ru", "Ru", "Ru", "Ru", "Ru", "Ru", "Ru", "Ru", "Ru", "Ru", "Ru", "Ru", "Ru", "Ru", "Ru", "Ru", "Ru", "Ru", "Ru", "Ru", "Ru", "Ru", "Ru", "Ru", "Ru", "Ru", "Ru", "Ru", "Ru", "Ru", "Ru", "Ru", "Ru", "Ru", "Ru", "Ru", "Ru", "Ru", "Ru", "Ru", "Ru", "Ru", "Ru", "Ru", "Ru", "Ru", "Ru", "Ru", "Ru", "Ru", "Ru", "Ru", "Ru", "Ru", "Ru", "Ru", "Ru", "Ru", "Ru"], "cell": [[10.8148, 0.0, 0.0], [-5.4074, 9.365892, 0.0], [0.0, 0.0, 12.7848]], "positions": [[0.0, 0.0, 0.0], [0.0, 1.560982, 2.1308], [0.0, 0.0, 4.2616], [0.0, 1.560982, 6.3924], [0.0, 0.0, 8.5232], [0.0, 1.560982, 10.654], [-1.35185, 2.341473, 0.0], [-1.35185, 3.902455, 2.1308], [-1.35185, 2.341473, 4.2616], [-1.35185, 3.902455, 6.3924], [-1.35185, 2.341473, 8.5232], [-1.35185, 3.902455, 10.654], [-2.7037, 4.682946, 0.0], [-2.7037, 6.243928, 2.1308], [-2.7037, 4.682946, 4.2616], [-2.7037, 6.243928, 6.3924], [-2.7037, 4.682946, 8.5232], [-2.7037, 6.243928, 10.654], [-4.05555, 7.024419, 0.0], [-4.05555, 8.585401, 2.1308], [-4.05555, 7.024419, 4.2616], [-4.05555, 8.585401, 6.3924], [-4.05555, 7.024419, 8.5232], [-4.05555, 8.585401, 10.654], [2.7037, 0.0, 0.0], [2.7037, 1.560982, 2.1308], [2.7037, 0.0, 4.2616], [2.7037, 1.560982, 6.3924], [2.7037, 0.0, 8.5232], [2.7037, 1.560982, 10.654], [1.35185, 2.341473, 0.0], [1.35185, 3.902455, 2.1308], [1.35185, 2.341473, 4.2616], [1.35185, 3.902455, 6.3924], [1.35185, 2.341473, 8.5232], [1.35185, 3.902455, 10.654], [0.0, 4.682946, 0.0], [0.0, 6.243928, 2.1308], [0.0, 4.682946, 4.2616], [0.0, 6.243928, 6.3924], [0.0, 4.682946, 8.5232], [0.0, 6.243928, 10.654], [-1.35185, 7.024419, 0.0], [-1.35185, 8.585401, 2.1308], [-1.35185, 7.024419, 4.2616], [-1.35185, 8.585401, 6.3924], [-1.35185, 7.024419, 8.5232], [-1.35185, 8.585401, 10.654], [5.4074, 0.0, 0.0], [5.4074, 1.560982, 2.1308], [5.4074, 0.0, 4.2616], [5.4074, 1.560982, 6.3924], [5.4074, 0.0, 8.5232], [5.4074, 1.560982, 10.654], [4.05555, 2.341473, 0.0], [4.05555, 3.902455, 2.1308], [4.05555, 2.341473, 4.2616], [4.05555, 3.902455, 6.3924], [4.05555, 2.341473, 8.5232], [4.05555, 3.902455, 10.654], [2.7037, 4.682946, 0.0], [2.7037, 6.243928, 2.1308], [2.7037, 4.682946, 4.2616], [2.7037, 6.243928, 6.3924], [2.7037, 4.682946, 8.5232], [2.7037, 6.243928, 10.654], [1.35185, 7.024419, 0.0], [1.35185, 8.585401, 2.1308], [1.35185, 7.024419, 4.2616], [1.35185, 8.585401, 6.3924], [1.35185, 7.024419, 8.5232], [1.35185, 8.585401, 10.654], [8.1111, 0.0, 0.0], [8.1111, 1.560982, 2.1308], [8.1111, 0.0, 4.2616], [8.1111, 1.560982, 6.3924], [8.1111, 0.0, 8.5232], [8.1111, 1.560982, 10.654], [6.75925, 2.341473, 0.0], [6.75925, 3.902455, 2.1308], [6.75925, 2.341473, 4.2616], [6.75925, 3.902455, 6.3924], [6.75925, 2.341473, 8.5232], [6.75925, 3.902455, 10.654], [5.4074, 4.682946, 0.0], [5.4074, 6.243928, 2.1308], [5.4074, 4.682946, 4.2616], [5.4074, 6.243928, 6.3924], [5.4074, 4.682946, 8.5232], [5.4074, 6.243928, 10.654], [4.05555, 7.024419, 0.0], [4.05555, 8.585401, 2.1308], [4.05555, 7.024419, 4.2616], [4.05555, 8.585401, 6.3924], [4.05555, 7.024419, 8.5232], [4.05555, 8.585401, 10.654]]}, "relaxed_by_dft_angstrom": {"symbols": ["Ru", "Ru", "Ru", "Ru", "Ru", "Ru", "Ru", "Ru", "Ru", "Ru", "Ru", "Ru", "Ru", "Ru", "Ru", "Ru", "Ru", "Ru", "Ru", "Ru", "Ru", "Ru", "Ru", "Ru", "Ru", "Ru", "Ru", "Ru", "Ru", "Ru", "Ru", "Ru", "Ru", "Ru", "Ru", "Ru", "Ru", "Ru", "Ru", "Ru", "Ru", "Ru", "Ru", "Ru", "Ru", "Ru", "Ru", "Ru", "Ru", "Ru", "Ru", "Ru", "Ru", "Ru", "Ru", "Ru", "Ru", "Ru", "Ru", "Ru", "Ru", "Ru", "Ru", "Ru", "Ru", "Ru", "Ru", "Ru", "Ru", "Ru", "Ru", "Ru", "Ru", "Ru", "Ru", "Ru", "Ru", "Ru", "Ru", "Ru", "Ru", "Ru", "Ru", "Ru", "Ru", "Ru", "Ru", "Ru", "Ru", "Ru", "Ru", "Ru", "Ru", "Ru", "Ru", "Ru"], "cell": [[10.8148, 0.0, 0.0], [-5.4074, 9.365892, 0.0], [0.0, 0.0, 12.7848]], "positions": [[-0.0, -0.0, -0.0], [0.0, 1.560982, 2.1308], [-0.0, -0.0, 4.2616], [0.0, 1.560982, 6.3924], [-0.0, -0.0, 8.5232], [0.0, 1.560982, 10.654], [-1.35185, 2.341473, -0.0], [-1.35185, 3.902455, 2.1308], [-1.35185, 2.341473, 4.2616], [-1.35185, 3.902455, 6.3924], [-1.35185, 2.341473, 8.5232], [-1.35185, 3.902455, 10.654], [-2.7037, 4.682946, -0.0], [-2.7037, 6.243928, 2.1308], [-2.7037, 4.682946, 4.2616], [-2.7037, 6.243928, 6.3924], [-2.7037, 4.682946, 8.5232], [-2.7037, 6.243928, 10.654], [-4.05555, 7.024419, -0.0], [-4.05555, 8.585401, 2.1308], [-4.05555, 7.024419, 4.2616], [-4.05555, 8.585401, 6.3924], [-4.05555, 7.024419, 8.5232], [-4.05555, 8.585401, 10.654], [2.7037, -0.0, -0.0], [2.7037, 1.560982, 2.1308], [2.7037, -0.0, 4.2616], [2.7037, 1.560982, 6.3924], [2.7037, -0.0, 8.5232], [2.7037, 1.560982, 10.654], [1.35185, 2.341473, -0.0], [1.35185, 3.902455, 2.1308], [1.35185, 2.341473, 4.2616], [1.35185, 3.902455, 6.3924], [1.35185, 2.341473, 8.5232], [1.35185, 3.902455, 10.654], [-0.0, 4.682946, -0.0], [0.0, 6.243928, 2.1308], [-0.0, 4.682946, 4.2616], [0.0, 6.243928, 6.3924], [-0.0, 4.682946, 8.5232], [0.0, 6.243928, 10.654], [-1.35185, 7.024419, -0.0], [-1.35185, 8.585401, 2.1308], [-1.35185, 7.024419, 4.2616], [-1.35185, 8.585401, 6.3924], [-1.35185, 7.024419, 8.5232], [-1.35185, 8.585401, 10.654], [5.4074, -0.0, -0.0], [5.4074, 1.560982, 2.1308], [5.4074, -0.0, 4.2616], [5.4074, 1.560982, 6.3924], [5.4074, -0.0, 8.5232], [5.4074, 1.560982, 10.654], [4.05555, 2.341473, -0.0], [4.05555, 3.902455, 2.1308], [4.05555, 2.341473, 4.2616], [4.05555, 3.902455, 6.3924], [4.05555, 2.341473, 8.5232], [4.05555, 3.902455, 10.654], [2.7037, 4.682946, -0.0], [2.7037, 6.243928, 2.1308], [2.7037, 4.682946, 4.2616], [2.7037, 6.243928, 6.3924], [2.7037, 4.682946, 8.5232], [2.7037, 6.243928, 10.654], [1.35185, 7.024419, -0.0], [1.35185, 8.585401, 2.1308], [1.35185, 7.024419, 4.2616], [1.35185, 8.585401, 6.3924], [1.35185, 7.024419, 8.5232], [1.35185, 8.585401, 10.654], [8.1111, -0.0, -0.0], [8.1111, 1.560982, 2.1308], [8.1111, -0.0, 4.2616], [8.1111, 1.560982, 6.3924], [8.1111, -0.0, 8.5232], [8.1111, 1.560982, 10.654], [6.75925, 2.341473, -0.0], [6.75925, 3.902455, 2.1308], [6.75925, 2.341473, 4.2616], [6.75925, 3.902455, 6.3924], [6.75925, 2.341473, 8.5232], [6.75925, 3.902455, 10.654], [5.4074, 4.682946, -0.0], [5.4074, 6.243928, 2.1308], [5.4074, 4.682946, 4.2616], [5.4074, 6.243928, 6.3924], [5.4074, 4.682946, 8.5232], [5.4074, 6.243928, 10.654], [4.05555, 7.024419, -0.0], [4.05555, 8.585401, 2.1308], [4.05555, 7.024419, 4.2616], [4.05555, 8.585401, 6.3924], [4.05555, 7.024419, 8.5232], [4.05555, 8.585401, 10.654]]}}, {"cell": "grain with one Si", "site": "in place of one Ru, 12 neighbours at 2.64–2.71 Å and the next at 3.78", "energy_from_the_grain_eV": 0.0, "k_mesh": [5, 5, 5], "energy_eV": -560256.2753929758, "stress_GPa": [[0.1498, -0.0, -0.0], [-0.0, 0.1498, -0.0], [-0.0, -0.0, 0.0282]], "total_site_moment_bohr_magnetons": 0.0, "start_made_by": "relaxation in the learned potential PET-OMat", "start_angstrom": {"symbols": ["Si", "Ru", "Ru", "Ru", "Ru", "Ru", "Ru", "Ru", "Ru", "Ru", "Ru", "Ru", "Ru", "Ru", "Ru", "Ru", "Ru", "Ru", "Ru", "Ru", "Ru", "Ru", "Ru", "Ru", "Ru", "Ru", "Ru", "Ru", "Ru", "Ru", "Ru", "Ru", "Ru", "Ru", "Ru", "Ru", "Ru", "Ru", "Ru", "Ru", "Ru", "Ru", "Ru", "Ru", "Ru", "Ru", "Ru", "Ru", "Ru", "Ru", "Ru", "Ru", "Ru", "Ru", "Ru", "Ru", "Ru", "Ru", "Ru", "Ru", "Ru", "Ru", "Ru", "Ru", "Ru", "Ru", "Ru", "Ru", "Ru", "Ru", "Ru", "Ru", "Ru", "Ru", "Ru", "Ru", "Ru", "Ru", "Ru", "Ru", "Ru", "Ru", "Ru", "Ru", "Ru", "Ru", "Ru", "Ru", "Ru", "Ru", "Ru", "Ru", "Ru", "Ru", "Ru", "Ru"], "cell": [[10.8148, 0.0, 0.0], [-5.4074, 9.365892, 0.0], [0.0, 0.0, 12.7848]], "positions": [[0.000944, 0.003896, 0.004883], [0.000944, 1.55488, 2.137617], [0.000944, 0.003896, 4.252228], [0.000944, 1.561437, 6.397283], [0.000944, 0.003896, 8.542339], [0.000944, 1.55488, 10.656949], [-1.367566, 2.347409, 0.004883], [-1.349877, 3.906866, 2.136581], [-1.351023, 2.345264, 4.26808], [-1.35107, 3.907133, 6.397283], [-1.351023, 2.345264, 8.526486], [-1.349877, 3.906866, 10.657986], [-2.700239, 4.688295, 0.004883], [-2.701796, 6.248458, 2.136581], [-2.702306, 4.687102, 4.265699], [-2.702161, 6.247291, 6.397283], [-2.702306, 4.687102, 8.528867], [-2.701796, 6.248458, 10.657986], [-4.06117, 7.012867, 0.004883], [-4.063265, 8.594297, 2.137617], [-4.054756, 7.028267, 4.26808], [-4.057586, 8.591018, 6.397283], [-4.054756, 7.028267, 8.526486], [-4.063265, 8.594297, 10.656949], [2.714741, 0.017305, 0.004883], [2.703558, 1.564252, 2.136712], [2.704611, 0.004051, 4.26808], [2.702638, 1.56372, 6.397283], [2.704611, 0.004051, 8.526486], [2.703558, 1.564252, 10.657854], [1.369455, 2.347409, 0.004883], [1.351766, 3.906866, 2.136581], [1.352911, 2.345264, 4.26808], [1.352959, 3.907133, 6.397283], [1.352911, 2.345264, 8.526486], [1.351766, 3.906866, 10.657986], [0.000944, 4.686103, 0.004883], [0.000944, 6.247824, 2.134809], [0.000944, 4.687256, 4.266075], [0.000944, 6.247824, 6.397283], [0.000944, 4.687256, 8.528492], [0.000944, 6.247824, 10.659757], [-1.351546, 7.028685, 0.004883], [-1.350975, 8.58815, 2.136581], [-1.350548, 7.028109, 4.266075], [-1.350147, 8.589049, 6.397283], [-1.350548, 7.028109, 8.528492], [-1.350975, 8.58815, 10.657986], [5.408344, 0.000991, 0.004883], [5.408344, 1.565549, 2.136775], [5.408344, 0.003377, 4.265699], [5.408344, 1.56453, 6.397283], [5.408344, 0.003377, 8.528867], [5.408344, 1.565549, 10.657791], [4.054516, 2.344227, 0.004883], [4.057075, 3.906016, 2.136775], [4.055119, 2.344576, 4.266109], [4.056193, 3.906525, 6.397283], [4.055119, 2.344576, 8.528457], [4.057075, 3.906016, 10.657791], [2.702128, 4.688295, 0.004883], [2.703685, 6.248458, 2.136581], [2.704195, 4.687102, 4.265699], [2.70405, 6.247291, 6.397283], [2.704195, 4.687102, 8.528867], [2.703685, 6.248458, 10.657986], [1.353434, 7.028685, 0.004883], [1.352863, 8.58815, 2.136581], [1.352436, 7.028109, 4.266075], [1.352035, 8.589049, 6.397283], [1.352436, 7.028109, 8.528492], [1.352863, 8.58815, 10.657986], [8.101948, 0.017305, 0.004883], [8.11313, 1.564252, 2.136712], [8.112077, 0.004051, 4.26808], [8.11405, 1.56372, 6.397283], [8.112077, 0.004051, 8.526486], [8.11313, 1.564252, 10.657854], [6.762173, 2.344227, 0.004883], [6.759613, 3.906016, 2.136775], [6.761569, 2.344576, 4.266109], [6.760496, 3.906525, 6.397283], [6.761569, 2.344576, 8.528457], [6.759613, 3.906016, 10.657791], [5.408344, 4.689127, 0.004883], [5.408344, 6.249078, 2.136712], [5.408344, 4.68843, 4.266109], [5.408344, 6.250141, 6.397283], [5.408344, 4.68843, 8.528457], [5.408344, 6.249078, 10.657854], [4.063058, 7.012867, 0.004883], [4.065153, 8.594297, 2.137617], [4.056644, 7.028267, 4.26808], [4.059474, 8.591018, 6.397283], [4.056644, 7.028267, 8.526486], [4.065153, 8.594297, 10.656949]]}, "relaxed_by_dft_angstrom": {"symbols": ["Si", "Ru", "Ru", "Ru", "Ru", "Ru", "Ru", "Ru", "Ru", "Ru", "Ru", "Ru", "Ru", "Ru", "Ru", "Ru", "Ru", "Ru", "Ru", "Ru", "Ru", "Ru", "Ru", "Ru", "Ru", "Ru", "Ru", "Ru", "Ru", "Ru", "Ru", "Ru", "Ru", "Ru", "Ru", "Ru", "Ru", "Ru", "Ru", "Ru", "Ru", "Ru", "Ru", "Ru", "Ru", "Ru", "Ru", "Ru", "Ru", "Ru", "Ru", "Ru", "Ru", "Ru", "Ru", "Ru", "Ru", "Ru", "Ru", "Ru", "Ru", "Ru", "Ru", "Ru", "Ru", "Ru", "Ru", "Ru", "Ru", "Ru", "Ru", "Ru", "Ru", "Ru", "Ru", "Ru", "Ru", "Ru", "Ru", "Ru", "Ru", "Ru", "Ru", "Ru", "Ru", "Ru", "Ru", "Ru", "Ru", "Ru", "Ru", "Ru", "Ru", "Ru", "Ru", "Ru"], "cell": [[10.8148, 0.0, 0.0], [-5.4074, 9.365892, 0.0], [0.0, 0.0, 12.7848]], "positions": [[0.000944, 0.003896, 0.004883], [0.000944, 1.556847, 2.139919], [0.000944, 0.003896, 4.254235], [0.000944, 1.562071, 6.397283], [0.000944, 0.003896, 8.540331], [0.000944, 1.556847, 10.654647], [-1.366597, 2.345918, 0.004883], [-1.351852, 3.906135, 2.136646], [-1.352661, 2.34642, 4.268008], [-1.352423, 3.90684, 6.397283], [-1.352661, 2.34642, 8.526559], [-1.351852, 3.906135, 10.65792], [-2.701605, 4.687507, 0.004883], [-2.703417, 6.247114, 2.136646], [-2.70269, 4.68688, 4.26877], [-2.703092, 6.246266, 6.397283], [-2.70269, 4.68688, 8.525796], [-2.703417, 6.247114, 10.65792], [-4.061977, 7.014452, 0.004883], [-4.061561, 8.593313, 2.139919], [-4.054573, 7.02627, 4.268008], [-4.057037, 8.590701, 6.397283], [-4.054573, 7.02627, 8.526559], [-4.061561, 8.593313, 10.654647], [2.712965, 0.017211, 0.004883], [2.707447, 1.566497, 2.137382], [2.706432, 0.004891, 4.268008], [2.701879, 1.563282, 6.397283], [2.706432, 0.004891, 8.526559], [2.707447, 1.566497, 10.657184], [1.368486, 2.345918, 0.004883], [1.35374, 3.906135, 2.136646], [1.354549, 2.34642, 4.268008], [1.354311, 3.90684, 6.397283], [1.354549, 2.34642, 8.526559], [1.35374, 3.906135, 10.65792], [0.000944, 4.68495, 0.004883], [0.000944, 6.247824, 2.136016], [0.000944, 4.686542, 4.265086], [0.000944, 6.247824, 6.397283], [0.000944, 4.686542, 8.52948], [0.000944, 6.247824, 10.65855], [-1.352545, 7.029262, 0.004883], [-1.350621, 8.590225, 2.136646], [-1.351166, 7.028466, 4.265086], [-1.349724, 8.590367, 6.397283], [-1.351166, 7.028466, 8.52948], [-1.350621, 8.590225, 10.65792], [5.408344, 0.002568, 0.004883], [5.408344, 1.564336, 2.138366], [5.408344, 0.003821, 4.26877], [5.408344, 1.565121, 6.397283], [5.408344, 0.003821, 8.525796], [5.408344, 1.564336, 10.6562], [4.052896, 2.343292, 0.004883], [4.056024, 3.906623, 2.138366], [4.053666, 2.343737, 4.265223], [4.056704, 3.90623, 6.397283], [4.053666, 2.343737, 8.529343], [4.056024, 3.906623, 10.6562], [2.703493, 4.687507, 0.004883], [2.705305, 6.247114, 2.136646], [2.704579, 4.68688, 4.26877], [2.70498, 6.246266, 6.397283], [2.704579, 4.68688, 8.525796], [2.705305, 6.247114, 10.65792], [1.354433, 7.029262, 0.004883], [1.352509, 8.590225, 2.136646], [1.353055, 7.028466, 4.265086], [1.351612, 8.590367, 6.397283], [1.353055, 7.028466, 8.52948], [1.352509, 8.590225, 10.65792], [8.103723, 0.017211, 0.004883], [8.109241, 1.566497, 2.137382], [8.110257, 0.004891, 4.268008], [8.114809, 1.563282, 6.397283], [8.110257, 0.004891, 8.526559], [8.109241, 1.566497, 10.657184], [6.763792, 2.343292, 0.004883], [6.760664, 3.906623, 2.138366], [6.763022, 2.343737, 4.265223], [6.759984, 3.90623, 6.397283], [6.763022, 2.343737, 8.529343], [6.760664, 3.906623, 10.6562], [5.408344, 4.690997, 0.004883], [5.408344, 6.244588, 2.137382], [5.408344, 4.690108, 4.265223], [5.408344, 6.251017, 6.397283], [5.408344, 4.690108, 8.529343], [5.408344, 6.244588, 10.657184], [4.063865, 7.014452, 0.004883], [4.063449, 8.593313, 2.139919], [4.056462, 7.02627, 4.268008], [4.058925, 8.590701, 6.397283], [4.056462, 7.02627, 8.526559], [4.063449, 8.593313, 10.654647]]}}, {"cell": "clean Σ7(21-30) tilt boundary", "k_mesh": [4, 5, 2], "energy_eV": -518367.3519199305, "stress_GPa": [[-1.9468, 0.0, -0.1943], [0.0, -1.3993, 0.0], [-0.1943, 0.0, 0.2941]], "total_site_moment_bohr_magnetons": 0.0, "start_made_by": "relaxation in the learned potential PET-OMat", "start_angstrom": {"symbols": ["Ru", "Ru", "Ru", "Ru", "Ru", "Ru", "Ru", "Ru", "Ru", "Ru", "Ru", "Ru", "Ru", "Ru", "Ru", "Ru", "Ru", "Ru", "Ru", "Ru", "Ru", "Ru", "Ru", "Ru", "Ru", "Ru", "Ru", "Ru", "Ru", "Ru", "Ru", "Ru", "Ru", "Ru", "Ru", "Ru", "Ru", "Ru", "Ru", "Ru", "Ru", "Ru", "Ru", "Ru", "Ru", "Ru", "Ru", "Ru", "Ru", "Ru", "Ru", "Ru", "Ru", "Ru", "Ru", "Ru", "Ru", "Ru", "Ru", "Ru", "Ru", "Ru", "Ru", "Ru", "Ru", "Ru", "Ru", "Ru", "Ru", "Ru", "Ru", "Ru", "Ru", "Ru", "Ru", "Ru", "Ru", "Ru", "Ru", "Ru", "Ru", "Ru", "Ru", "Ru", "Ru", "Ru", "Ru", "Ru"], "cell": [[8.5232, 0.0, 0.0], [0.0, 7.153318, 0.0], [1.70464, 0.0, 19.963102]], "positions": [[2.776011, 2.467743, 15.39918], [4.81435, 0.773659, 15.719902], [2.808859, 4.809463, 16.422258], [4.910156, 3.308868, 16.615351], [2.728512, 0.270566, 17.133561], [4.891483, 5.930057, 17.470215], [2.756211, 2.788362, 18.078582], [4.881137, 1.284975, 18.338855], [2.767071, 5.379304, 18.95498], [4.892705, 3.832356, 19.229319], [2.755168, 0.773532, 19.828741], [3.191268, 6.391709, 0.158224], [1.053731, 3.332886, 0.757645], [3.179365, 1.785938, 1.031984], [1.065299, 5.880266, 1.648109], [3.190225, 4.376879, 1.908382], [1.054953, 1.235184, 2.516749], [3.217925, 6.894676, 2.853404], [1.03628, 3.856374, 3.371614], [3.137577, 2.355778, 3.564706], [1.132086, 6.391582, 4.267062], [3.170425, 4.697498, 4.587784], [1.891945, 6.044402, 14.569336], [4.115206, 4.350318, 14.248614], [1.859097, 1.232805, 13.546257], [4.0194, 6.885527, 13.353165], [1.939445, 3.847225, 12.834955], [4.038073, 2.353398, 12.4983], [1.911745, 6.365021, 11.889934], [4.048419, 4.861634, 11.62966], [1.900885, 1.802645, 11.013536], [4.036851, 0.255697, 10.739197], [1.912788, 4.350191, 10.139775], [4.033648, 2.81505, 9.847189], [1.909585, 6.909545, 9.247768], [4.045551, 5.362597, 8.973429], [1.898017, 2.303607, 8.357304], [4.034691, 0.800221, 8.097031], [1.908363, 4.811843, 7.488664], [4.006992, 3.318017, 7.15201], [1.927036, 0.279715, 6.6338], [4.087339, 5.932437, 6.440707], [1.83123, 2.814923, 5.738351], [4.054491, 1.120839, 5.417629], [7.037611, 2.467743, 15.39918], [9.07595, 0.773659, 15.719902], [7.070459, 4.809463, 16.422258], [9.171756, 3.308868, 16.615351], [6.990112, 0.270566, 17.133561], [9.153083, 5.930057, 17.470215], [7.017811, 2.788362, 18.078582], [9.142737, 1.284975, 18.338855], [7.028671, 5.379304, 18.95498], [9.154305, 3.832356, 19.229319], [7.016768, 0.773532, 19.828741], [7.452868, 6.391709, 0.158224], [5.315331, 3.332886, 0.757645], [7.440965, 1.785938, 1.031984], [5.326899, 5.880266, 1.648109], [7.451825, 4.376879, 1.908382], [5.316553, 1.235184, 2.516749], [7.479525, 6.894676, 2.853404], [5.29788, 3.856374, 3.371614], [7.399177, 2.355778, 3.564706], [5.393686, 6.391582, 4.267062], [7.432025, 4.697498, 4.587784], [6.153545, 6.044402, 14.569336], [8.376806, 4.350318, 14.248614], [6.120697, 1.232805, 13.546257], [8.281, 6.885527, 13.353165], [6.201045, 3.847225, 12.834955], [8.299673, 2.353398, 12.4983], [6.173345, 6.365021, 11.889934], [8.310019, 4.861634, 11.62966], [6.162485, 1.802645, 11.013536], [8.298451, 0.255697, 10.739197], [6.174388, 4.350191, 10.139775], [8.295248, 2.81505, 9.847189], [6.171185, 6.909545, 9.247768], [8.307151, 5.362597, 8.973429], [6.159617, 2.303607, 8.357304], [8.296291, 0.800221, 8.097031], [6.169963, 4.811843, 7.488664], [8.268592, 3.318017, 7.15201], [6.188636, 0.279715, 6.6338], [8.348939, 5.932437, 6.440707], [6.09283, 2.814923, 5.738351], [8.316091, 1.120839, 5.417629]]}, "relaxed_by_dft_angstrom": {"symbols": ["Ru", "Ru", "Ru", "Ru", "Ru", "Ru", "Ru", "Ru", "Ru", "Ru", "Ru", "Ru", "Ru", "Ru", "Ru", "Ru", "Ru", "Ru", "Ru", "Ru", "Ru", "Ru", "Ru", "Ru", "Ru", "Ru", "Ru", "Ru", "Ru", "Ru", "Ru", "Ru", "Ru", "Ru", "Ru", "Ru", "Ru", "Ru", "Ru", "Ru", "Ru", "Ru", "Ru", "Ru", "Ru", "Ru", "Ru", "Ru", "Ru", "Ru", "Ru", "Ru", "Ru", "Ru", "Ru", "Ru", "Ru", "Ru", "Ru", "Ru", "Ru", "Ru", "Ru", "Ru", "Ru", "Ru", "Ru", "Ru", "Ru", "Ru", "Ru", "Ru", "Ru", "Ru", "Ru", "Ru", "Ru", "Ru", "Ru", "Ru", "Ru", "Ru", "Ru", "Ru", "Ru", "Ru", "Ru", "Ru"], "cell": [[8.5232, 0.0, 0.0], [0.0, 7.153318, 0.0], [1.70464, 0.0, 19.963102]], "positions": [[2.792939, 2.470579, 15.385663], [4.820038, 0.774963, 15.722525], [2.79721, 4.809615, 16.422747], [4.915034, 3.316141, 16.624051], [2.727698, 0.266132, 17.116726], [4.895806, 5.927528, 17.459346], [2.752251, 2.7919, 18.072593], [4.882865, 1.288611, 18.333454], [2.772863, 5.387952, 18.953972], [4.893718, 3.840813, 19.221853], [2.755332, 0.76991, 19.826138], [3.191104, 6.395331, 0.160826], [1.052719, 3.324428, 0.765111], [3.173573, 1.777289, 1.032992], [1.063571, 5.87663, 1.65351], [3.194185, 4.373341, 1.914371], [1.05063, 1.237713, 2.527618], [3.218738, 6.89911, 2.870238], [1.031402, 3.849101, 3.362913], [3.149226, 2.355627, 3.564217], [1.126398, 6.390279, 4.264439], [3.153497, 4.694662, 4.601301], [1.875017, 6.047238, 14.582852], [4.109518, 4.351622, 14.24599], [1.870746, 1.232956, 13.545768], [4.014522, 6.8928, 13.344464], [1.940258, 3.842791, 12.851789], [4.03375, 2.350869, 12.509169], [1.915705, 6.368559, 11.895922], [4.046691, 4.86527, 11.635061], [1.895093, 1.811293, 11.014543], [4.035839, 0.264154, 10.746662], [1.912624, 4.346569, 10.142377], [4.033812, 2.818672, 9.844587], [1.910598, 6.901087, 9.240302], [4.051343, 5.353948, 8.972421], [1.899745, 2.299971, 8.351903], [4.030731, 0.796682, 8.091042], [1.912686, 4.814372, 7.477795], [4.006178, 3.322451, 7.135175], [1.931914, 0.272442, 6.6425], [4.07569, 5.932286, 6.441196], [1.836918, 2.81362, 5.740974], [4.071419, 1.118003, 5.404112], [7.054539, 2.470579, 15.385663], [9.081638, 0.774963, 15.722525], [7.05881, 4.809615, 16.422747], [9.176634, 3.316141, 16.624051], [6.989298, 0.266132, 17.116726], [9.157406, 5.927528, 17.459346], [7.013851, 2.7919, 18.072593], [9.144465, 1.288611, 18.333454], [7.034463, 5.387952, 18.953972], [9.155318, 3.840813, 19.221853], [7.016932, 0.76991, 19.826138], [7.452704, 6.395331, 0.160826], [5.314319, 3.324428, 0.765111], [7.435173, 1.777289, 1.032992], [5.325171, 5.87663, 1.65351], [7.455785, 4.373341, 1.914371], [5.31223, 1.237713, 2.527618], [7.480338, 6.89911, 2.870238], [5.293002, 3.849101, 3.362913], [7.410826, 2.355627, 3.564217], [5.387998, 6.390279, 4.264439], [7.415097, 4.694662, 4.601301], [6.136617, 6.047238, 14.582852], [8.371118, 4.351622, 14.24599], [6.132346, 1.232956, 13.545768], [8.276122, 6.8928, 13.344464], [6.201858, 3.842791, 12.851789], [8.29535, 2.350869, 12.509169], [6.177305, 6.368559, 11.895922], [8.308291, 4.86527, 11.635061], [6.156693, 1.811293, 11.014543], [8.297439, 0.264154, 10.746662], [6.174224, 4.346569, 10.142377], [8.295412, 2.818672, 9.844587], [6.172198, 6.901087, 9.240302], [8.312943, 5.353948, 8.972421], [6.161345, 2.299971, 8.351903], [8.292331, 0.796682, 8.091042], [6.174286, 4.814372, 7.477795], [8.267778, 3.322451, 7.135175], [6.193514, 0.272442, 6.6425], [8.33729, 5.932286, 6.441196], [6.098518, 2.81362, 5.740974], [8.333019, 1.118003, 5.404112]]}}, {"cell": "Σ7(21-30) tilt boundary with one Si", "site": "in place of one Ru, 0.2 Å from site 1, 10 neighbours at 2.42–2.68 Å and the next at 3.49", "energy_from_the_grain_eV": -1.092, "k_mesh": [4, 5, 2], "energy_eV": -513117.28784558165, "stress_GPa": [[-1.6071, -0.0711, -0.1485], [-0.0711, -0.9033, -0.3147], [-0.1485, -0.3147, 1.4241]], "total_site_moment_bohr_magnetons": 0.0, "start_made_by": "relaxation in the learned potential PET-OMat", "start_angstrom": {"symbols": ["Ru", "Ru", "Si", "Ru", "Ru", "Ru", "Ru", "Ru", "Ru", "Ru", "Ru", "Ru", "Ru", "Ru", "Ru", "Ru", "Ru", "Ru", "Ru", "Ru", "Ru", "Ru", "Ru", "Ru", "Ru", "Ru", "Ru", "Ru", "Ru", "Ru", "Ru", "Ru", "Ru", "Ru", "Ru", "Ru", "Ru", "Ru", "Ru", "Ru", "Ru", "Ru", "Ru", "Ru", "Ru", "Ru", "Ru", "Ru", "Ru", "Ru", "Ru", "Ru", "Ru", "Ru", "Ru", "Ru", "Ru", "Ru", "Ru", "Ru", "Ru", "Ru", "Ru", "Ru", "Ru", "Ru", "Ru", "Ru", "Ru", "Ru", "Ru", "Ru", "Ru", "Ru", "Ru", "Ru", "Ru", "Ru", "Ru", "Ru", "Ru", "Ru", "Ru", "Ru", "Ru", "Ru", "Ru", "Ru"], "cell": [[8.5232, 0.0, 0.0], [0.0, 7.153318, 0.0], [1.70464, 0.0, 19.963102]], "positions": [[2.774223, 2.528095, 15.34532], [4.823065, 0.810287, 15.715704], [2.832309, 4.819823, 16.540567], [4.932654, 3.336316, 16.630439], [2.727399, 0.300289, 17.067807], [4.899304, 5.929083, 17.405925], [2.761075, 2.790764, 18.075194], [4.886806, 1.297967, 18.32507], [2.771981, 5.385924, 18.951194], [4.902968, 3.84878, 19.208847], [2.759113, 0.780102, 19.805024], [3.195334, 6.398367, 0.143208], [1.058894, 3.333752, 0.749787], [3.178814, 1.783925, 1.024579], [1.068707, 5.882132, 1.635846], [3.199177, 4.3772, 1.90819], [1.056298, 1.242153, 2.518973], [3.221766, 6.903289, 2.858337], [1.036331, 3.853252, 3.359381], [3.152481, 2.356748, 3.565604], [1.128549, 6.398852, 4.261011], [3.158077, 4.698941, 4.598205], [1.866265, 6.037842, 14.698441], [4.091575, 4.372219, 14.305787], [1.882946, 1.202605, 13.574751], [4.00564, 6.878304, 13.374837], [1.937552, 3.831598, 12.885915], [4.0286, 2.349034, 12.537366], [1.910748, 6.352715, 11.923824], [4.038315, 4.855404, 11.658034], [1.888539, 1.806006, 11.043742], [4.029441, 0.260519, 10.774103], [1.907998, 4.339221, 10.158105], [4.027473, 2.813176, 9.861758], [1.90658, 6.895914, 9.263736], [4.046024, 5.350059, 8.990605], [1.895627, 2.293264, 8.366724], [4.025288, 0.791078, 8.107478], [1.909483, 4.811644, 7.497653], [4.003363, 3.317376, 7.152181], [1.926894, 0.268751, 6.654225], [4.071059, 5.927318, 6.447805], [1.83677, 2.817518, 5.748331], [4.063994, 1.118372, 5.416439], [7.061349, 2.481152, 15.379414], [9.054626, 0.792284, 15.727612], [7.060674, 4.810336, 16.419743], [9.192439, 3.35404, 16.605845], [6.986829, 0.27325, 17.108719], [9.178297, 5.93245, 17.392504], [7.026368, 2.800092, 18.065568], [9.148683, 1.302566, 18.321789], [7.047158, 5.398879, 18.937603], [9.156517, 3.848312, 19.21166], [7.022842, 0.774494, 19.817137], [7.457899, 6.40421, 0.148211], [5.318393, 3.333279, 0.754298], [7.440314, 1.786906, 1.024066], [5.329922, 5.881359, 1.643471], [7.460118, 4.376873, 1.906803], [5.318003, 1.243148, 2.520263], [7.48407, 6.903079, 2.85914], [5.297915, 3.853011, 3.359375], [7.416954, 2.357763, 3.565376], [5.389091, 6.399349, 4.26257], [7.420219, 4.699945, 4.598348], [6.131727, 6.061579, 14.598308], [8.353878, 4.362358, 14.245594], [6.130428, 1.228711, 13.54896], [8.278002, 6.884419, 13.363122], [6.185434, 3.843623, 12.872941], [8.289934, 2.344857, 12.537955], [6.173727, 6.360737, 11.913732], [8.30468, 4.853226, 11.650787], [6.150385, 1.809733, 11.030306], [8.294229, 0.25729, 10.767219], [6.167208, 4.341374, 10.157821], [8.291304, 2.812108, 9.861542], [6.166338, 6.897396, 9.257414], [8.307573, 5.350571, 8.986781], [6.157075, 2.293969, 8.363817], [8.288813, 0.790473, 8.106058], [6.169924, 4.81158, 7.493837], [8.2652, 3.317331, 7.151445], [6.188274, 0.268673, 6.652749], [8.334883, 5.926523, 6.447678], [6.098603, 2.8171, 5.746845], [8.327111, 1.116966, 5.415171]]}, "relaxed_by_dft_angstrom": {"symbols": ["Ru", "Ru", "Si", "Ru", "Ru", "Ru", "Ru", "Ru", "Ru", "Ru", "Ru", "Ru", "Ru", "Ru", "Ru", "Ru", "Ru", "Ru", "Ru", "Ru", "Ru", "Ru", "Ru", "Ru", "Ru", "Ru", "Ru", "Ru", "Ru", "Ru", "Ru", "Ru", "Ru", "Ru", "Ru", "Ru", "Ru", "Ru", "Ru", "Ru", "Ru", "Ru", "Ru", "Ru", "Ru", "Ru", "Ru", "Ru", "Ru", "Ru", "Ru", "Ru", "Ru", "Ru", "Ru", "Ru", "Ru", "Ru", "Ru", "Ru", "Ru", "Ru", "Ru", "Ru", "Ru", "Ru", "Ru", "Ru", "Ru", "Ru", "Ru", "Ru", "Ru", "Ru", "Ru", "Ru", "Ru", "Ru", "Ru", "Ru", "Ru", "Ru", "Ru", "Ru", "Ru", "Ru", "Ru", "Ru"], "cell": [[8.5232, 0.0, 0.0], [0.0, 7.153318, 0.0], [1.70464, 0.0, 19.963102]], "positions": [[2.764533, 2.530813, 15.347679], [4.82275, 0.813302, 15.711981], [2.837126, 4.821961, 16.575079], [4.925122, 3.349674, 16.625117], [2.726995, 0.29817, 17.074782], [4.90054, 5.938633, 17.411558], [2.760825, 2.796571, 18.07094], [4.881593, 1.303689, 18.319627], [2.769701, 5.389208, 18.962614], [4.902035, 3.849919, 19.212517], [2.756455, 0.784176, 19.807051], [3.193075, 6.406078, 0.147477], [1.05778, 3.341356, 0.74572], [3.175345, 1.788477, 1.024729], [1.067606, 5.885606, 1.639331], [3.198455, 4.381726, 1.906081], [1.053728, 1.247418, 2.523918], [3.220606, 6.905143, 2.859608], [1.037241, 3.853629, 3.35985], [3.157327, 2.360162, 3.563907], [1.127203, 6.401159, 4.259114], [3.158333, 4.701398, 4.595104], [1.886688, 6.03564, 14.713622], [4.085459, 4.35761, 14.305051], [1.889289, 1.191904, 13.580274], [4.007316, 6.866841, 13.372877], [1.934478, 3.82854, 12.874028], [4.03099, 2.338936, 12.529688], [1.911645, 6.343181, 11.915214], [4.041827, 4.847017, 11.653244], [1.888866, 1.795852, 11.043351], [4.033591, 0.253069, 10.773184], [1.913039, 4.333003, 10.158913], [4.028549, 2.805712, 9.856578], [1.907689, 6.892426, 9.26496], [4.047404, 5.345558, 8.991482], [1.894993, 2.285401, 8.365542], [4.026609, 0.785009, 8.107812], [1.909199, 4.805883, 7.495725], [4.004992, 3.311533, 7.153193], [1.925864, 0.263315, 6.654964], [4.075555, 5.921934, 6.448386], [1.838052, 2.816492, 5.747729], [4.058118, 1.115804, 5.420262], [7.048524, 2.486851, 15.382851], [9.066758, 0.806056, 15.725052], [7.062336, 4.833464, 16.411457], [9.183371, 3.376512, 16.602944], [6.987894, 0.284628, 17.103531], [9.163147, 5.943729, 17.400602], [7.026823, 2.812034, 18.068372], [9.153722, 1.310468, 18.313548], [7.045338, 5.399168, 18.942135], [9.147875, 3.850065, 19.214626], [7.020955, 0.783109, 19.814554], [7.453787, 6.409887, 0.157769], [5.316948, 3.332828, 0.754114], [7.440508, 1.791279, 1.022867], [5.32673, 5.884872, 1.646906], [7.459503, 4.383914, 1.906274], [5.316251, 1.247371, 2.513623], [7.482075, 6.904408, 2.859285], [5.297778, 3.857292, 3.360097], [7.414263, 2.3603, 3.563488], [5.387567, 6.404785, 4.260084], [7.421933, 4.701006, 4.593965], [6.130888, 6.058742, 14.590361], [8.366647, 4.361824, 14.238247], [6.131692, 1.228607, 13.547594], [8.283591, 6.870174, 13.368354], [6.180947, 3.84064, 12.878496], [8.295005, 2.33816, 12.538135], [6.176362, 6.354048, 11.909216], [8.307824, 4.847178, 11.646402], [6.150062, 1.803744, 11.029616], [8.296838, 0.249084, 10.768027], [6.17162, 4.337139, 10.155704], [8.291192, 2.804269, 9.85817], [6.168187, 6.892321, 9.256512], [8.309737, 5.346418, 8.985477], [6.158271, 2.288642, 8.36188], [8.290019, 0.784755, 8.105951], [6.169915, 4.806167, 7.497066], [8.267002, 3.314095, 7.152741], [6.186667, 0.26759, 6.651906], [8.334485, 5.922567, 6.447692], [6.098244, 2.818548, 5.746602], [8.325042, 1.115688, 5.413485]]}}, {"cell": "Σ7(21-30) tilt boundary with one Si", "site": "in place of one Ru, 0.1 Å from site 2, 10 neighbours at 2.50–2.84 Å and the next at 3.59", "energy_from_the_grain_eV": -0.796, "k_mesh": [4, 5, 2], "energy_eV": -513116.9996297894, "stress_GPa": [[-1.9213, 0.2239, -0.8861], [0.2239, -1.0382, -0.3554], [-0.8861, -0.3554, 0.9572]], "total_site_moment_bohr_magnetons": 0.0, "start_made_by": "relaxation in the learned potential PET-OMat", "start_angstrom": {"symbols": ["Ru", "Ru", "Ru", "Ru", "Ru", "Ru", "Ru", "Ru", "Ru", "Ru", "Ru", "Ru", "Ru", "Ru", "Ru", "Ru", "Ru", "Ru", "Ru", "Ru", "Ru", "Ru", "Ru", "Ru", "Ru", "Ru", "Ru", "Ru", "Ru", "Ru", "Ru", "Ru", "Ru", "Ru", "Ru", "Ru", "Ru", "Ru", "Ru", "Ru", "Ru", "Ru", "Si", "Ru", "Ru", "Ru", "Ru", "Ru", "Ru", "Ru", "Ru", "Ru", "Ru", "Ru", "Ru", "Ru", "Ru", "Ru", "Ru", "Ru", "Ru", "Ru", "Ru", "Ru", "Ru", "Ru", "Ru", "Ru", "Ru", "Ru", "Ru", "Ru", "Ru", "Ru", "Ru", "Ru", "Ru", "Ru", "Ru", "Ru", "Ru", "Ru", "Ru", "Ru", "Ru", "Ru", "Ru", "Ru"], "cell": [[8.5232, 0.0, 0.0], [0.0, 7.153318, 0.0], [1.70464, 0.0, 19.963102]], "positions": [[2.768764, 2.471394, 15.403163], [4.801662, 0.762488, 15.724025], [2.763807, 4.803273, 16.428376], [4.884447, 3.306853, 16.644505], [2.696988, 0.26071, 17.126085], [4.859508, 5.917506, 17.475874], [2.715629, 2.782206, 18.093374], [4.842912, 1.27559, 18.352208], [2.729918, 5.37362, 18.966372], [4.850434, 3.829659, 19.244506], [2.712131, 0.755099, 19.840103], [3.14326, 6.376635, 0.181141], [1.005258, 3.311303, 0.783753], [3.124677, 1.76186, 1.064405], [1.008995, 5.847053, 1.670465], [3.138721, 4.348686, 1.957925], [0.994219, 1.219837, 2.542885], [3.165689, 6.877475, 2.883315], [0.961021, 3.82783, 3.381385], [3.064515, 2.335222, 3.625125], [1.077972, 6.373968, 4.259374], [3.068876, 4.704429, 4.684216], [1.909934, 6.063717, 14.572329], [4.128638, 4.351314, 14.2605], [1.899972, 1.249319, 13.543386], [4.049333, 6.905238, 13.337174], [1.973358, 3.862062, 12.849929], [4.070508, 2.366467, 12.498736], [1.956266, 6.386036, 11.887286], [4.088722, 4.879369, 11.633398], [1.940217, 1.832009, 10.996954], [4.080664, 0.281103, 10.736693], [1.958834, 4.361342, 10.137318], [4.083741, 2.838465, 9.839095], [1.960353, 6.905777, 9.219123], [4.109977, 5.367021, 8.975763], [1.955066, 2.305962, 8.361445], [4.091704, 0.816956, 8.075865], [1.972705, 4.892887, 7.453668], [4.043706, 3.349412, 7.104213], [1.993139, 0.281021, 6.625784], [4.146253, 5.946086, 6.462893], [1.888557, 2.761513, 5.837657], [4.136035, 1.12745, 5.369775], [7.028611, 2.471153, 15.405312], [9.062916, 0.762826, 15.722078], [7.024434, 4.803089, 16.428226], [9.146965, 3.306822, 16.640298], [6.957202, 0.260111, 17.127312], [9.12157, 5.918048, 17.472169], [6.975125, 2.78136, 18.092826], [9.104919, 1.276258, 18.346078], [6.99025, 5.374259, 18.96573], [9.110992, 3.830009, 19.237792], [6.967494, 0.754213, 19.839903], [7.406199, 6.381248, 0.174332], [5.259602, 3.30883, 0.788991], [7.384018, 1.762595, 1.040397], [5.269086, 5.852415, 1.667699], [7.394709, 4.354853, 1.932071], [5.255825, 1.217069, 2.545277], [7.423469, 6.892754, 2.871258], [5.22268, 3.8307, 3.400283], [7.335918, 2.348219, 3.560827], [5.343451, 6.357856, 4.261496], [7.363788, 4.6996, 4.619611], [6.172064, 6.064756, 14.573776], [8.389751, 4.350553, 14.259307], [6.162304, 1.250634, 13.544927], [8.311092, 6.904794, 13.336293], [6.235645, 3.860856, 12.850689], [8.333693, 2.367166, 12.49512], [6.218044, 6.385519, 11.887628], [8.350849, 4.880788, 11.630849], [6.201809, 1.826659, 11.007549], [8.342893, 0.282784, 10.736897], [6.222941, 4.362666, 10.142091], [8.34484, 2.840041, 9.833959], [6.223891, 6.924722, 9.22982], [8.363448, 5.373452, 8.963599], [6.212988, 2.324305, 8.342399], [8.347168, 0.82741, 8.075818], [6.238618, 4.832058, 7.466725], [8.342888, 3.361613, 7.090265], [6.257437, 0.29432, 6.624611], [8.36723, 5.979704, 6.433964], [6.13194, 2.814173, 5.76242], [8.411044, 1.196876, 5.395382]]}, "relaxed_by_dft_angstrom": {"symbols": ["Ru", "Ru", "Ru", "Ru", "Ru", "Ru", "Ru", "Ru", "Ru", "Ru", "Ru", "Ru", "Ru", "Ru", "Ru", "Ru", "Ru", "Ru", "Ru", "Ru", "Ru", "Ru", "Ru", "Ru", "Ru", "Ru", "Ru", "Ru", "Ru", "Ru", "Ru", "Ru", "Ru", "Ru", "Ru", "Ru", "Ru", "Ru", "Ru", "Ru", "Ru", "Ru", "Si", "Ru", "Ru", "Ru", "Ru", "Ru", "Ru", "Ru", "Ru", "Ru", "Ru", "Ru", "Ru", "Ru", "Ru", "Ru", "Ru", "Ru", "Ru", "Ru", "Ru", "Ru", "Ru", "Ru", "Ru", "Ru", "Ru", "Ru", "Ru", "Ru", "Ru", "Ru", "Ru", "Ru", "Ru", "Ru", "Ru", "Ru", "Ru", "Ru", "Ru", "Ru", "Ru", "Ru", "Ru", "Ru"], "cell": [[8.5232, 0.0, 0.0], [0.0, 7.153318, 0.0], [1.70464, 0.0, 19.963102]], "positions": [[2.768496, 2.470734, 15.403993], [4.80308, 0.758793, 15.727256], [2.761058, 4.803221, 16.429696], [4.884918, 3.306915, 16.643322], [2.698562, 0.25902, 17.124818], [4.860467, 5.918921, 17.479768], [2.71793, 2.781719, 18.093852], [4.844779, 1.276535, 18.34854], [2.733319, 5.375706, 18.966333], [4.849963, 3.830567, 19.243431], [2.712609, 0.756462, 19.840938], [3.148081, 6.376169, 0.179869], [1.00538, 3.311477, 0.780066], [3.129208, 1.762904, 1.062622], [1.010094, 5.844179, 1.669478], [3.143833, 4.353723, 1.958214], [1.003706, 1.211889, 2.529911], [3.167851, 6.874832, 2.872504], [0.964817, 3.818386, 3.386779], [3.049965, 2.33747, 3.615519], [1.084991, 6.369941, 4.261154], [3.07819, 4.706377, 4.686889], [1.91187, 6.065416, 14.569989], [4.129935, 4.351169, 14.261043], [1.896595, 1.250995, 13.541993], [4.049043, 6.90396, 13.340289], [1.97243, 3.861181, 12.844252], [4.071306, 2.366721, 12.501367], [1.954673, 6.387223, 11.887583], [4.086749, 4.880405, 11.635608], [1.938083, 1.829962, 11.0011], [4.077459, 0.280238, 10.737534], [1.960238, 4.358966, 10.135486], [4.082434, 2.831738, 9.84423], [1.956777, 6.909884, 9.212834], [4.107075, 5.372729, 8.975494], [1.947613, 2.314101, 8.368521], [4.096858, 0.817162, 8.082277], [1.972264, 4.878206, 7.452944], [4.056299, 3.345442, 7.118143], [1.984852, 0.299438, 6.616297], [4.138514, 5.951839, 6.461441], [1.891101, 2.739312, 5.843699], [4.117507, 1.138738, 5.376023], [7.027253, 2.47422, 15.407042], [9.06111, 0.75881, 15.72436], [7.023163, 4.805865, 16.429214], [9.146722, 3.305582, 16.638934], [6.96107, 0.260735, 17.130659], [9.123008, 5.918681, 17.476157], [6.977492, 2.780852, 18.093124], [9.10769, 1.276329, 18.342743], [6.994576, 5.37605, 18.965906], [9.110264, 3.827534, 19.236192], [6.968648, 0.754336, 19.837768], [7.410731, 6.381633, 0.173858], [5.258877, 3.310003, 0.787508], [7.385691, 1.760716, 1.03679], [5.272633, 5.854156, 1.667075], [7.40081, 4.357669, 1.929975], [5.258202, 1.218128, 2.544484], [7.423982, 6.892349, 2.877972], [5.232502, 3.831939, 3.404646], [7.329977, 2.3474, 3.551584], [5.340666, 6.369874, 4.265862], [7.387537, 4.708515, 4.602711], [6.17379, 6.063541, 14.571507], [8.393247, 4.347241, 14.257417], [6.164928, 1.249015, 13.546767], [8.312068, 6.900567, 13.337372], [6.233121, 3.859913, 12.848346], [8.331335, 2.36888, 12.490829], [6.217121, 6.384014, 11.886057], [8.350547, 4.881223, 11.6299], [6.200083, 1.826036, 11.01467], [8.340446, 0.28325, 10.738419], [6.222471, 4.365427, 10.141008], [8.340765, 2.838198, 9.839142], [6.222537, 6.926357, 9.230543], [8.36732, 5.373626, 8.962745], [6.206421, 2.319889, 8.345424], [8.349278, 0.827731, 8.079086], [6.231965, 4.837447, 7.468742], [8.336371, 3.366363, 7.094091], [6.24234, 0.292605, 6.631422], [8.378369, 5.966665, 6.433453], [6.136074, 2.82897, 5.761935], [8.374708, 1.184265, 5.389081]]}}, {"cell": "Σ7(21-30) tilt boundary with one Si", "site": "in place of one Ru, 0.3 Å from site 3, 9 neighbours at 2.39–2.73 Å and the next at 3.34", "energy_from_the_grain_eV": -0.4, "k_mesh": [4, 5, 2], "energy_eV": -513116.60761572886, "stress_GPa": [[-1.8029, 0.2715, 0.1806], [0.2715, -0.9422, 0.4762], [0.1806, 0.4762, 0.1767]], "total_site_moment_bohr_magnetons": 0.0, "start_made_by": "relaxation in the learned potential PET-OMat", "start_angstrom": {"symbols": ["Ru", "Ru", "Ru", "Ru", "Ru", "Ru", "Ru", "Ru", "Ru", "Ru", "Ru", "Ru", "Ru", "Ru", "Ru", "Ru", "Ru", "Ru", "Ru", "Ru", "Ru", "Ru", "Ru", "Ru", "Ru", "Ru", "Ru", "Ru", "Ru", "Ru", "Ru", "Ru", "Ru", "Ru", "Ru", "Ru", "Ru", "Ru", "Ru", "Ru", "Ru", "Ru", "Ru", "Ru", "Ru", "Ru", "Ru", "Ru", "Ru", "Ru", "Ru", "Ru", "Ru", "Ru", "Ru", "Ru", "Ru", "Ru", "Ru", "Ru", "Ru", "Ru", "Ru", "Ru", "Ru", "Si", "Ru", "Ru", "Ru", "Ru", "Ru", "Ru", "Ru", "Ru", "Ru", "Ru", "Ru", "Ru", "Ru", "Ru", "Ru", "Ru", "Ru", "Ru", "Ru", "Ru", "Ru", "Ru"], "cell": [[8.5232, 0.0, 0.0], [0.0, 7.153318, 0.0], [1.70464, 0.0, 19.963102]], "positions": [[2.793595, 2.480336, 15.392665], [4.825759, 0.789021, 15.729951], [2.810625, 4.826832, 16.431086], [4.921405, 3.334544, 16.633111], [2.736978, 0.286827, 17.127774], [4.907235, 5.948739, 17.46952], [2.762459, 2.815271, 18.080815], [4.893934, 1.313328, 18.341915], [2.786231, 5.411847, 18.961673], [4.905529, 3.864581, 19.232787], [2.770808, 0.795254, 19.833789], [3.205592, 6.419975, 0.173718], [1.068381, 3.352417, 0.778477], [3.188062, 1.80417, 1.046453], [1.084906, 5.907803, 1.65665], [3.208174, 4.39959, 1.930213], [1.075581, 1.267428, 2.537851], [3.242149, 6.923258, 2.900394], [1.032005, 3.881016, 3.387153], [3.166832, 2.381008, 3.58478], [1.128786, 6.399636, 4.251735], [3.155358, 4.708611, 4.611627], [1.861952, 6.03727, 14.593133], [4.104529, 4.345279, 14.248195], [1.868608, 1.219249, 13.554185], [4.004443, 6.880115, 13.354723], [1.930384, 3.824592, 12.857975], [4.025605, 2.334224, 12.519031], [1.904191, 6.350396, 11.903659], [4.035082, 4.846364, 11.643599], [1.884022, 1.790057, 11.022161], [4.023049, 0.243233, 10.756758], [1.898359, 4.321634, 10.145428], [4.021327, 2.798756, 9.852565], [1.891449, 6.873726, 9.246256], [4.03082, 5.333913, 8.985953], [1.890432, 2.26441, 8.356158], [4.012512, 0.772568, 8.103588], [1.893634, 4.78726, 7.471582], [4.003956, 3.29855, 7.136164], [1.899931, 0.219179, 6.640565], [4.075066, 5.916015, 6.45828], [1.835219, 2.788594, 5.74839], [4.050528, 1.11741, 5.437666], [7.054828, 2.48095, 15.393033], [9.087693, 0.790123, 15.728536], [7.071132, 4.826614, 16.431105], [9.183788, 3.335515, 16.631035], [6.998277, 0.287104, 17.127869], [9.16834, 5.949684, 17.463173], [7.023249, 2.814907, 18.079831], [9.155658, 1.315581, 18.339529], [7.044675, 5.412528, 18.961604], [9.168, 3.866555, 19.233303], [7.026814, 0.797327, 19.83448], [7.463381, 6.423904, 0.16414], [5.324283, 3.351652, 0.775011], [7.447916, 1.807245, 1.040293], [5.332543, 5.904344, 1.665557], [7.467539, 4.40783, 1.880422], [5.321223, 1.272039, 2.540426], [7.49514, 6.971213, 2.845511], [5.30472, 3.890205, 3.370532], [7.43405, 2.378017, 3.590339], [5.410854, 6.400574, 4.287873], [7.418692, 4.833282, 4.406411], [6.1237, 6.03816, 14.594286], [8.366957, 4.345061, 14.247245], [6.129624, 1.219822, 13.554881], [8.266434, 6.879096, 13.353333], [6.194381, 3.825134, 12.861505], [8.287258, 2.332729, 12.519242], [6.167046, 6.350378, 11.906548], [8.298471, 4.846019, 11.638111], [6.145587, 1.792316, 11.023049], [8.285649, 0.242855, 10.755197], [6.161912, 4.326952, 10.152188], [8.285318, 2.787304, 9.843946], [6.160236, 6.876117, 9.251587], [8.300311, 5.327575, 8.970387], [6.145552, 2.272342, 8.36157], [8.279023, 0.749557, 8.094586], [6.154468, 4.781412, 7.520513], [8.26741, 3.287492, 7.182915], [6.170129, 0.273881, 6.66183], [8.253726, 5.856481, 6.384469], [6.168627, 2.808369, 5.717782], [8.318794, 1.092817, 5.420292]]}, "relaxed_by_dft_angstrom": {"symbols": ["Ru", "Ru", "Ru", "Ru", "Ru", "Ru", "Ru", "Ru", "Ru", "Ru", "Ru", "Ru", "Ru", "Ru", "Ru", "Ru", "Ru", "Ru", "Ru", "Ru", "Ru", "Ru", "Ru", "Ru", "Ru", "Ru", "Ru", "Ru", "Ru", "Ru", "Ru", "Ru", "Ru", "Ru", "Ru", "Ru", "Ru", "Ru", "Ru", "Ru", "Ru", "Ru", "Ru", "Ru", "Ru", "Ru", "Ru", "Ru", "Ru", "Ru", "Ru", "Ru", "Ru", "Ru", "Ru", "Ru", "Ru", "Ru", "Ru", "Ru", "Ru", "Ru", "Ru", "Ru", "Ru", "Si", "Ru", "Ru", "Ru", "Ru", "Ru", "Ru", "Ru", "Ru", "Ru", "Ru", "Ru", "Ru", "Ru", "Ru", "Ru", "Ru", "Ru", "Ru", "Ru", "Ru", "Ru", "Ru"], "cell": [[8.5232, 0.0, 0.0], [0.0, 7.153318, 0.0], [1.70464, 0.0, 19.963102]], "positions": [[2.791143, 2.478521, 15.394408], [4.82568, 0.786957, 15.730026], [2.816984, 4.826766, 16.432194], [4.921271, 3.331568, 16.627252], [2.737224, 0.285946, 17.129094], [4.907558, 5.9472, 17.470067], [2.764643, 2.813823, 18.080527], [4.895201, 1.311846, 18.339433], [2.786952, 5.411288, 18.961165], [4.908648, 3.861893, 19.230562], [2.776055, 0.7928, 19.833124], [3.209215, 6.418186, 0.169219], [1.073239, 3.350357, 0.772907], [3.188142, 1.803135, 1.050505], [1.095454, 5.906616, 1.652705], [3.212109, 4.399078, 1.917724], [1.075105, 1.26127, 2.543356], [3.251331, 6.925048, 2.905054], [1.054241, 3.867812, 3.38273], [3.183666, 2.384009, 3.587076], [1.132805, 6.392737, 4.249141], [3.158594, 4.711173, 4.612252], [1.858993, 6.033907, 14.594258], [4.101561, 4.344397, 14.247048], [1.867388, 1.215532, 13.554833], [4.003421, 6.877846, 13.355056], [1.927186, 3.825695, 12.86096], [4.02129, 2.336377, 12.521155], [1.901067, 6.350296, 11.90329], [4.030946, 4.848473, 11.644964], [1.876012, 1.789708, 11.025701], [4.021052, 0.246838, 10.75691], [1.895157, 4.321059, 10.14562], [4.01489, 2.799755, 9.855134], [1.888179, 6.873077, 9.249701], [4.026224, 5.333565, 8.992624], [1.886194, 2.266784, 8.360762], [4.00497, 0.773999, 8.1007], [1.883849, 4.784265, 7.473124], [4.000918, 3.30514, 7.13969], [1.895007, 0.216268, 6.640643], [4.079345, 5.905914, 6.466154], [1.834898, 2.783134, 5.748408], [4.031381, 1.107879, 5.447862], [7.054047, 2.479711, 15.39222], [9.089743, 0.792298, 15.727881], [7.072019, 4.826474, 16.431717], [9.183296, 3.333822, 16.62783], [6.999625, 0.28571, 17.126686], [9.168509, 5.948818, 17.454616], [7.022985, 2.813035, 18.079094], [9.157072, 1.316375, 18.340682], [7.049095, 5.411259, 18.959395], [9.172333, 3.86408, 19.228299], [7.028216, 0.797788, 19.830794], [7.467106, 6.422542, 0.162499], [5.331006, 3.352116, 0.77106], [7.451808, 1.811921, 1.035568], [5.327295, 5.898756, 1.659272], [7.47237, 4.405401, 1.87271], [5.335013, 1.271903, 2.5342], [7.489758, 6.961515, 2.82862], [5.304878, 3.896093, 3.376365], [7.428448, 2.376172, 3.599977], [5.422768, 6.403079, 4.296321], [7.45795, 4.835022, 4.365218], [6.124809, 6.036792, 14.592981], [8.365446, 4.346187, 14.246393], [6.122916, 1.218376, 13.555497], [8.26513, 6.880581, 13.3527], [6.192505, 3.826872, 12.86829], [8.283609, 2.33302, 12.528908], [6.16517, 6.351299, 11.906235], [8.293416, 4.84843, 11.638786], [6.139709, 1.792857, 11.026062], [8.283619, 0.244035, 10.754625], [6.157104, 4.327622, 10.154284], [8.280913, 2.787128, 9.845591], [6.151302, 6.879076, 9.250618], [8.296415, 5.332198, 8.966627], [6.140556, 2.274517, 8.364154], [8.273398, 0.754807, 8.093654], [6.145201, 4.780251, 7.546443], [8.267677, 3.2868, 7.212796], [6.163805, 0.279432, 6.65683], [8.241365, 5.861892, 6.376715], [6.170821, 2.838017, 5.713622], [8.323475, 1.111334, 5.427672]]}}, {"cell": "clean (11-22) twin boundary", "k_mesh": [5, 5, 2], "energy_eV": -471251.61963105586, "stress_GPa": [[1.8758, 0.0, -0.0], [0.0, 1.0378, 0.0626], [-0.0, 0.0626, -0.0302]], "total_site_moment_bohr_magnetons": 0.0, "start_made_by": "relaxation in the learned potential PET-OMat", "start_angstrom": {"symbols": ["Ru", "Ru", "Ru", "Ru", "Ru", "Ru", "Ru", "Ru", "Ru", "Ru", "Ru", "Ru", "Ru", "Ru", "Ru", "Ru", "Ru", "Ru", "Ru", "Ru", "Ru", "Ru", "Ru", "Ru", "Ru", "Ru", "Ru", "Ru", "Ru", "Ru", "Ru", "Ru", "Ru", "Ru", "Ru", "Ru", "Ru", "Ru", "Ru", "Ru", "Ru", "Ru", "Ru", "Ru", "Ru", "Ru", "Ru", "Ru", "Ru", "Ru", "Ru", "Ru", "Ru", "Ru", "Ru", "Ru", "Ru", "Ru", "Ru", "Ru", "Ru", "Ru", "Ru", "Ru", "Ru", "Ru", "Ru", "Ru", "Ru", "Ru", "Ru", "Ru", "Ru", "Ru", "Ru", "Ru", "Ru", "Ru", "Ru", "Ru"], "cell": [[4.682946, 5.046903, -0.0], [-4.682946, 5.046903, -0.0], [0.0, -1.429956, 23.09771]], "positions": [[1.936356, 5.600171, 18.012226], [-1.932537, 3.076719, 18.012226], [-0.398132, -0.16113, 19.093845], [0.40195, 2.362321, 19.093845], [1.94678, 4.169196, 20.263036], [-1.942961, 1.645745, 20.263036], [-0.384989, 3.447389, 21.38852], [0.388808, 0.923937, 21.38852], [-2.73082, 2.715819, 22.542495], [2.734638, 5.239271, 22.542495], [-0.389347, 8.474634, 0.574299], [0.393165, 5.951182, 0.574299], [1.956483, 2.696162, 1.728274], [-1.952665, 5.219613, 1.728274], [-0.394693, 7.021257, 2.853759], [-4.284434, 4.497806, 2.853759], [-2.739604, 6.30468, 4.02295], [2.743423, 3.781229, 4.02295], [-0.405117, 5.590282, 5.104569], [0.408935, 8.113734, 5.104569], [-0.401537, 6.307587, 16.762403], [0.405355, 3.784136, 16.762403], [1.936608, 5.595296, 15.511534], [2.750156, 3.071845, 15.511534], [-0.398147, 4.881123, 14.43096], [0.401965, 2.357672, 14.43096], [1.9464, 4.161735, 13.259635], [-1.942581, 1.638284, 13.259635], [-0.386938, 3.440941, 12.138965], [0.390757, 5.964393, 12.138965], [1.954535, 2.702609, 10.977829], [2.73223, 5.22606, 10.977829], [-0.395073, 1.981815, 9.85716], [0.398891, 4.505266, 9.85716], [1.943326, 6.30933, 8.685835], [2.743438, 3.785878, 8.685835], [-0.404865, 5.595157, 7.605261], [0.408683, 3.071705, 7.605261], [1.939936, 4.882866, 6.354392], [-1.936118, 7.406317, 6.354392], [-2.74659, 5.600171, 18.012226], [2.750408, 3.076719, 18.012226], [-0.398132, 4.885773, 19.093845], [0.40195, 7.409224, 19.093845], [-2.736166, 4.169196, 20.263036], [-1.942961, 6.692647, 20.263036], [4.297956, 3.447389, 21.38852], [0.388808, 5.97084, 21.38852], [1.952126, 2.715819, 22.542495], [-1.948308, 5.239271, 22.542495], [-0.389347, 3.427731, 0.574299], [0.393165, 0.904279, 0.574299], [1.956483, 7.743064, 1.728274], [2.730281, 5.219613, 1.728274], [-0.394693, 1.974354, 2.853759], [0.398511, 4.497806, 2.853759], [1.943341, 6.30468, 4.02295], [-1.939523, 3.781229, 4.02295], [-0.405117, 0.54338, 5.104569], [0.408935, 3.066831, 5.104569], [-0.401537, 1.260684, 16.762403], [-4.277591, 3.784136, 16.762403], [-2.746338, 5.595296, 15.511534], [-1.93279, 3.071845, 15.511534], [-0.398147, -0.16578, 14.43096], [0.401965, 7.404574, 14.43096], [-2.736546, 4.161735, 13.259635], [-1.942581, 6.685187, 13.259635], [-0.386938, 8.487844, 12.138965], [0.390757, 0.91749, 12.138965], [-2.728411, 2.702609, 10.977829], [-1.950716, 5.22606, 10.977829], [-0.395073, 7.028718, 9.85716], [-4.284054, 4.505266, 9.85716], [-2.73962, 6.30933, 8.685835], [-1.939508, 3.785878, 8.685835], [-0.404865, 0.548254, 7.605261], [0.408683, 8.118608, 7.605261], [-2.743009, 4.882866, 6.354392], [-1.936118, 2.359414, 6.354392]]}, "relaxed_by_dft_angstrom": {"symbols": ["Ru", "Ru", "Ru", "Ru", "Ru", "Ru", "Ru", "Ru", "Ru", "Ru", "Ru", "Ru", "Ru", "Ru", "Ru", "Ru", "Ru", "Ru", "Ru", "Ru", "Ru", "Ru", "Ru", "Ru", "Ru", "Ru", "Ru", "Ru", "Ru", "Ru", "Ru", "Ru", "Ru", "Ru", "Ru", "Ru", "Ru", "Ru", "Ru", "Ru", "Ru", "Ru", "Ru", "Ru", "Ru", "Ru", "Ru", "Ru", "Ru", "Ru", "Ru", "Ru", "Ru", "Ru", "Ru", "Ru", "Ru", "Ru", "Ru", "Ru", "Ru", "Ru", "Ru", "Ru", "Ru", "Ru", "Ru", "Ru", "Ru", "Ru", "Ru", "Ru", "Ru", "Ru", "Ru", "Ru", "Ru", "Ru", "Ru", "Ru"], "cell": [[4.682946, 5.046903, 0.0], [-4.682946, 5.046903, 0.0], [0.0, -1.429956, 23.09771]], "positions": [[1.939258, 5.599033, 18.01309], [-1.93544, 3.075581, 18.01309], [-0.406529, -0.155664, 19.085657], [0.410347, 2.367787, 19.085657], [1.948109, 4.169616, 20.267463], [-1.94429, 1.646165, 20.267463], [-0.388038, 3.449269, 21.385978], [0.391856, 0.925818, 21.385978], [-2.73107, 2.711311, 22.546359], [2.734889, 5.234763, 22.546359], [-0.389597, 8.479142, 0.570435], [0.393416, 5.95569, 0.570435], [1.953435, 2.694281, 1.730817], [-1.949617, 5.217732, 1.730817], [-0.393364, 7.020837, 2.849332], [-4.285763, 4.497385, 2.849332], [-2.748002, 6.299214, 4.031138], [2.75182, 3.775763, 4.031138], [-0.402215, 5.59142, 5.103704], [0.406033, 8.114872, 5.103704], [-0.407131, 6.328487, 16.761617], [0.41095, 3.805036, 16.761617], [1.941139, 5.592477, 15.512982], [2.745625, 3.069026, 15.512982], [-0.407214, 4.881771, 14.439165], [0.411032, 2.35832, 14.439165], [1.949992, 4.158378, 13.253565], [-1.946174, 1.634926, 13.253565], [-0.389799, 3.446224, 12.144681], [0.393618, 5.969675, 12.144681], [1.951674, 2.697327, 10.972114], [2.735091, 5.220778, 10.972114], [-0.391481, 1.985172, 9.86323], [0.395299, 4.508624, 9.86323], [1.934259, 6.308682, 8.67763], [2.752505, 3.78523, 8.67763], [-0.400334, 5.597976, 7.603812], [0.404152, 3.074524, 7.603812], [1.934342, 4.861966, 6.355178], [-1.930523, 7.385417, 6.355178], [-2.743688, 5.599033, 18.01309], [2.747506, 3.075581, 18.01309], [-0.406529, 4.891239, 19.085657], [0.410347, 7.41469, 19.085657], [-2.734837, 4.169616, 20.267463], [-1.94429, 6.693068, 20.267463], [4.294908, 3.449269, 21.385978], [0.391856, 5.972721, 21.385978], [1.951876, 2.711311, 22.546359], [-1.948057, 5.234763, 22.546359], [-0.389597, 3.432239, 0.570435], [0.393416, 0.908787, 0.570435], [1.953435, 7.741184, 1.730817], [2.733329, 5.217732, 1.730817], [-0.393364, 1.973934, 2.849332], [0.397183, 4.497385, 2.849332], [1.934944, 6.299214, 4.031138], [-1.931126, 3.775763, 4.031138], [-0.402215, 0.544517, 5.103704], [0.406033, 3.067969, 5.103704], [-0.407131, 1.281584, 16.761617], [-4.271996, 3.805036, 16.761617], [-2.741807, 5.592477, 15.512982], [-1.937321, 3.069026, 15.512982], [-0.407214, -0.165132, 14.439165], [0.411032, 7.405223, 14.439165], [-2.732954, 4.158378, 13.253565], [-1.946174, 6.681829, 13.253565], [-0.389799, 8.493127, 12.144681], [0.393618, 0.922772, 12.144681], [-2.731272, 2.697327, 10.972114], [-1.947855, 5.220778, 10.972114], [-0.391481, 7.032075, 9.86323], [-4.287647, 4.508624, 9.86323], [-2.748687, 6.308682, 8.67763], [-1.930441, 3.78523, 8.67763], [-0.400334, 0.551073, 7.603812], [0.404152, 8.121427, 7.603812], [-2.748604, 4.861966, 6.355178], [-1.930523, 2.338514, 6.355178]]}}, {"cell": "(11-22) twin boundary with one Si", "site": "in place of one Ru, 0.1 Å from site 1, with like sites only 2.50 Å apart, 11 neighbours at 2.49–2.77 Å and the next at 3.68", "energy_from_the_grain_eV": -0.334, "k_mesh": [5, 5, 2], "energy_eV": -466000.8076589057, "stress_GPa": [[2.2132, 0.0444, 0.0928], [0.0444, 1.263, 0.154], [0.0928, 0.154, 0.5069]], "total_site_moment_bohr_magnetons": 0.0, "start_made_by": "relaxation in the learned potential PET-OMat", "start_angstrom": {"symbols": ["Ru", "Ru", "Ru", "Ru", "Ru", "Ru", "Ru", "Ru", "Ru", "Ru", "Ru", "Ru", "Ru", "Ru", "Ru", "Ru", "Ru", "Ru", "Ru", "Ru", "Ru", "Ru", "Ru", "Ru", "Ru", "Ru", "Ru", "Ru", "Ru", "Ru", "Ru", "Ru", "Ru", "Ru", "Ru", "Ru", "Ru", "Ru", "Ru", "Ru", "Ru", "Ru", "Ru", "Ru", "Ru", "Ru", "Ru", "Ru", "Ru", "Ru", "Ru", "Ru", "Ru", "Ru", "Ru", "Ru", "Ru", "Ru", "Ru", "Ru", "Ru", "Ru", "Ru", "Ru", "Ru", "Ru", "Ru", "Ru", "Ru", "Ru", "Ru", "Ru", "Ru", "Ru", "Ru", "Ru", "Si", "Ru", "Ru", "Ru"], "cell": [[4.682946, 5.046903, 0.0], [-4.682946, 5.046903, 0.0], [0.0, -1.429956, 23.09771]], "positions": [[1.942236, 5.600169, 18.017065], [-1.931471, 3.077101, 18.016469], [-0.402908, -0.154143, 19.091763], [0.413939, 2.36857, 19.090057], [1.952059, 4.169877, 20.273414], [-1.94061, 1.646997, 20.273285], [-0.384275, 3.449678, 21.392304], [0.395488, 0.925976, 21.394677], [-2.725408, 2.711168, 22.55544], [2.738969, 5.233788, 22.554187], [-0.384529, 8.47851, 0.581372], [0.397383, 5.953975, 0.578654], [1.962146, 2.692396, 1.740936], [-1.945242, 5.216569, 1.741447], [-0.386082, 7.016916, 2.859715], [-4.283421, 4.494536, 2.871794], [-2.742495, 6.295551, 4.044034], [2.765879, 3.77971, 4.043486], [-0.400456, 5.587478, 5.109127], [0.420652, 8.107566, 5.109325], [-0.404375, 6.331153, 16.764136], [0.413907, 3.806269, 16.7631], [1.943196, 5.595012, 15.514433], [2.747974, 3.072573, 15.514573], [-0.405979, 4.886429, 14.438698], [0.412039, 2.362418, 14.439453], [1.952181, 4.163273, 13.250408], [-1.945338, 1.637546, 13.254045], [-0.385646, 3.446857, 12.134258], [0.394371, 5.972755, 12.14113], [1.955729, 2.699589, 10.966627], [2.736299, 5.226984, 10.966346], [-0.40525, 2.005509, 9.88426], [0.404057, 4.512198, 9.857934], [1.937801, 6.327757, 8.681248], [2.764805, 3.793323, 8.662884], [-0.397369, 5.598436, 7.605584], [0.391718, 3.066957, 7.59288], [1.922968, 4.842615, 6.328959], [-1.92363, 7.381665, 6.363325], [-2.740788, 5.60023, 18.016775], [2.75167, 3.077259, 18.016536], [-0.402885, 4.89265, 19.091528], [0.413717, 7.415581, 19.090094], [-2.731054, 4.169964, 20.273455], [-1.940628, 6.693746, 20.273186], [4.299081, 3.449202, 21.39389], [0.396029, 5.972913, 21.393573], [1.956723, 2.710654, 22.554947], [-1.943073, 5.235089, 22.553658], [-0.384723, 3.428058, 0.582981], [0.3988, 0.907866, 0.581529], [1.955511, 7.743492, 1.73969], [2.73875, 5.218169, 1.740328], [-0.387334, 1.964404, 2.868077], [0.405578, 4.492193, 2.856809], [1.948495, 6.294159, 4.046429], [-1.92696, 3.771992, 4.023767], [-0.391271, 0.53766, 5.182626], [0.406091, 3.069328, 5.107735], [-0.404661, 1.283637, 16.76436], [-4.268923, 3.806958, 16.763969], [-2.739074, 5.596866, 15.513657], [-1.934501, 3.072551, 15.513946], [-0.404349, -0.161467, 14.437849], [0.413363, 7.407686, 14.44105], [-2.730701, 4.162419, 13.254354], [-1.944079, 6.687748, 13.248202], [-0.390526, 8.497432, 12.146505], [0.397577, 0.923946, 12.145918], [-2.731402, 2.701198, 10.970727], [-1.946595, 5.225219, 10.972011], [-0.393586, 7.040621, 9.843868], [-4.293808, 4.507018, 9.854412], [-2.726265, 6.311421, 8.673137], [-1.92514, 3.796079, 8.674656], [-0.406187, 0.594915, 7.664334], [0.419742, 8.133418, 7.609022], [-2.745186, 4.875265, 6.357191], [-1.921831, 2.334904, 6.363937]]}, "relaxed_by_dft_angstrom": {"symbols": ["Ru", "Ru", "Ru", "Ru", "Ru", "Ru", "Ru", "Ru", "Ru", "Ru", "Ru", "Ru", "Ru", "Ru", "Ru", "Ru", "Ru", "Ru", "Ru", "Ru", "Ru", "Ru", "Ru", "Ru", "Ru", "Ru", "Ru", "Ru", "Ru", "Ru", "Ru", "Ru", "Ru", "Ru", "Ru", "Ru", "Ru", "Ru", "Ru", "Ru", "Ru", "Ru", "Ru", "Ru", "Ru", "Ru", "Ru", "Ru", "Ru", "Ru", "Ru", "Ru", "Ru", "Ru", "Ru", "Ru", "Ru", "Ru", "Ru", "Ru", "Ru", "Ru", "Ru", "Ru", "Ru", "Ru", "Ru", "Ru", "Ru", "Ru", "Ru", "Ru", "Ru", "Ru", "Ru", "Ru", "Si", "Ru", "Ru", "Ru"], "cell": [[4.682946, 5.046903, 0.0], [-4.682946, 5.046903, 0.0], [0.0, -1.429956, 23.09771]], "positions": [[1.944238, 5.599851, 18.014724], [-1.931461, 3.077796, 18.017618], [-0.402322, -0.15356, 19.091467], [0.415359, 2.370044, 19.091017], [1.954495, 4.17171, 20.27381], [-1.941609, 1.648512, 20.272447], [-0.382756, 3.45263, 21.390277], [0.396704, 0.928588, 21.394198], [-2.724124, 2.715253, 22.55639], [2.740014, 5.236547, 22.554828], [-0.381637, 8.48269, 0.579169], [0.398847, 5.958047, 0.579057], [1.96425, 2.696603, 1.738293], [-1.942291, 5.22232, 1.739317], [-0.386247, 7.023669, 2.857499], [-4.280385, 4.502114, 2.874988], [-2.732959, 6.306837, 4.040248], [2.766926, 3.784505, 4.037063], [-0.39697, 5.585051, 5.106653], [0.423354, 8.108534, 5.109643], [-0.403241, 6.330133, 16.764202], [0.411214, 3.805866, 16.765418], [1.942866, 5.590756, 15.515035], [2.747077, 3.068587, 15.513151], [-0.407339, 4.879238, 14.439198], [0.41099, 2.357887, 14.439416], [1.949179, 4.153598, 13.25304], [-1.945054, 1.628921, 13.256584], [-0.385999, 3.444691, 12.124914], [0.390987, 5.965221, 12.140124], [1.954293, 2.691894, 10.972115], [2.731221, 5.229418, 10.973039], [-0.415245, 1.99117, 9.879401], [0.403383, 4.505662, 9.85694], [1.942632, 6.320594, 8.69131], [2.763506, 3.779145, 8.671908], [-0.39677, 5.585435, 7.599434], [0.386899, 3.061486, 7.580717], [1.948481, 4.858549, 6.34138], [-1.909217, 7.390868, 6.364455], [-2.739635, 5.600319, 18.014903], [2.751616, 3.077638, 18.016033], [-0.402319, 4.891703, 19.092766], [0.413902, 7.415665, 19.090108], [-2.729791, 4.172558, 20.274144], [-1.940713, 6.695244, 20.272836], [4.300968, 3.452619, 21.393887], [0.398155, 5.975323, 21.393773], [1.957175, 2.713327, 22.554396], [-1.94108, 5.237677, 22.552497], [-0.383402, 3.429422, 0.580334], [0.399763, 0.911816, 0.583572], [1.955928, 7.752434, 1.742414], [2.74094, 5.220959, 1.74075], [-0.386284, 1.970511, 2.866823], [0.407118, 4.499664, 2.854276], [1.94667, 6.300972, 4.047804], [-1.925027, 3.77599, 4.025078], [-0.398303, 0.545448, 5.169202], [0.407278, 3.083966, 5.107062], [-0.403629, 1.282387, 16.764946], [-4.269928, 3.804246, 16.7672], [-2.740789, 5.592075, 15.512967], [-1.935849, 3.069379, 15.513402], [-0.406664, -0.160582, 14.437232], [0.411952, 7.405076, 14.443811], [-2.731576, 4.157661, 13.254709], [-1.947487, 6.687382, 13.245863], [-0.393267, 8.487485, 12.149639], [0.396264, 0.914536, 12.149746], [-2.732649, 2.691754, 10.979901], [-1.948462, 5.220979, 10.973372], [-0.393633, 7.036345, 9.836149], [-4.300133, 4.502396, 9.853016], [-2.726937, 6.315899, 8.677873], [-1.931733, 3.80169, 8.672983], [-0.411622, 0.566211, 7.656157], [0.424971, 8.114278, 7.618061], [-2.763614, 4.894529, 6.35458], [-1.932556, 2.360305, 6.368796]]}}, {"cell": "(11-22) twin boundary with one Si", "site": "in place of one Ru, 0.1 Å from site 3, with like sites only 2.65 Å apart, 12 neighbours at 2.57–2.81 Å and the next at 3.72", "energy_from_the_grain_eV": -0.182, "k_mesh": [5, 5, 2], "energy_eV": -466000.6560058269, "stress_GPa": [[1.8958, 0.044, 0.0083], [0.044, 1.2367, 0.061], [0.0083, 0.061, 0.4891]], "total_site_moment_bohr_magnetons": 0.0, "start_made_by": "relaxation in the learned potential PET-OMat", "start_angstrom": {"symbols": ["Ru", "Ru", "Ru", "Ru", "Ru", "Ru", "Ru", "Ru", "Ru", "Ru", "Ru", "Ru", "Ru", "Ru", "Ru", "Ru", "Ru", "Ru", "Ru", "Ru", "Ru", "Ru", "Ru", "Ru", "Ru", "Ru", "Ru", "Ru", "Ru", "Ru", "Ru", "Ru", "Ru", "Ru", "Ru", "Ru", "Ru", "Ru", "Ru", "Ru", "Ru", "Ru", "Ru", "Ru", "Ru", "Ru", "Ru", "Ru", "Ru", "Ru", "Ru", "Ru", "Ru", "Ru", "Ru", "Ru", "Ru", "Ru", "Ru", "Ru", "Ru", "Si", "Ru", "Ru", "Ru", "Ru", "Ru", "Ru", "Ru", "Ru", "Ru", "Ru", "Ru", "Ru", "Ru", "Ru", "Ru", "Ru", "Ru", "Ru"], "cell": [[4.682946, 5.046903, 0.0], [-4.682946, 5.046903, 0.0], [0.0, -1.429956, 23.09771]], "positions": [[1.944277, 5.599145, 18.022948], [-1.92631, 3.080989, 18.026178], [-0.39769, -0.155881, 19.056595], [0.41539, 2.369835, 19.075263], [1.950789, 4.17385, 20.272936], [-1.937954, 1.648499, 20.26888], [-0.383271, 3.454397, 21.387497], [0.395824, 0.930057, 21.385045], [-2.726264, 2.71671, 22.54935], [2.737818, 5.239056, 22.54917], [-0.385157, 8.48415, 0.570627], [0.39783, 5.960732, 0.571792], [1.957183, 2.698182, 1.733896], [-1.945644, 5.222186, 1.733486], [-0.389535, 7.025157, 2.852281], [-4.282145, 4.501321, 2.852245], [-2.744341, 6.303041, 4.034951], [2.755524, 3.77969, 4.035302], [-0.397613, 5.59528, 5.108701], [0.409273, 8.118525, 5.108949], [-0.387399, 6.351618, 16.765979], [0.407801, 3.81552, 16.765792], [1.946221, 5.590583, 15.513652], [2.704762, 3.060977, 15.526259], [-0.404107, 4.893655, 14.448729], [0.414451, 2.356869, 14.459106], [1.951441, 4.159715, 13.257735], [-1.940881, 1.633837, 13.261708], [-0.385686, 3.448804, 12.153064], [0.3955, 5.97798, 12.162904], [1.954521, 2.696713, 10.982865], [2.737787, 5.222676, 10.980229], [-0.387664, 1.987993, 9.871427], [0.399037, 4.510717, 9.871635], [1.937951, 6.310747, 8.685078], [2.755738, 3.787177, 8.685082], [-0.396475, 5.600716, 7.61133], [0.40793, 3.076804, 7.609881], [1.938209, 4.864724, 6.360662], [-1.926754, 7.387358, 6.361019], [-2.746492, 5.597222, 18.017122], [2.709048, 3.070356, 18.009131], [-0.402297, 4.90585, 19.086167], [0.427789, 7.418092, 19.094001], [-2.726329, 4.171443, 20.269211], [-1.945445, 6.697714, 20.267444], [4.295033, 3.45614, 21.386806], [0.39462, 5.983906, 21.37805], [1.955335, 2.712689, 22.545045], [-1.94428, 5.23875, 22.546536], [-0.385539, 3.437272, 0.571589], [0.396698, 0.913625, 0.570298], [1.957296, 7.745727, 1.733425], [2.73617, 5.221838, 1.733088], [-0.389733, 1.977641, 2.852527], [0.400634, 4.500861, 2.852601], [1.938465, 6.302913, 4.035146], [-1.927553, 3.77978, 4.035533], [-0.397784, 0.548219, 5.108429], [0.409133, 3.071556, 5.108856], [-0.410826, 1.284363, 16.766412], [-4.206858, 3.702272, 16.764704], [-2.745347, 5.588117, 15.519677], [-1.930819, 3.071084, 15.511121], [-0.398909, -0.169407, 14.478422], [0.427358, 7.405171, 14.438888], [-2.725173, 4.157564, 13.261701], [-1.94834, 6.683096, 13.262651], [-0.390425, 8.497782, 12.15357], [0.396886, 0.924106, 12.156195], [-2.727078, 2.700844, 10.979109], [-1.944563, 5.222025, 10.982047], [-0.387356, 7.034923, 9.872288], [-4.284954, 4.510452, 9.873101], [-2.745234, 6.310369, 8.684416], [-1.926204, 3.787251, 8.68488], [-0.396721, 0.553247, 7.610916], [0.408063, 8.123975, 7.61027], [-2.744779, 4.864785, 6.361122], [-1.926951, 2.340438, 6.360837]]}, "relaxed_by_dft_angstrom": {"symbols": ["Ru", "Ru", "Ru", "Ru", "Ru", "Ru", "Ru", "Ru", "Ru", "Ru", "Ru", "Ru", "Ru", "Ru", "Ru", "Ru", "Ru", "Ru", "Ru", "Ru", "Ru", "Ru", "Ru", "Ru", "Ru", "Ru", "Ru", "Ru", "Ru", "Ru", "Ru", "Ru", "Ru", "Ru", "Ru", "Ru", "Ru", "Ru", "Ru", "Ru", "Ru", "Ru", "Ru", "Ru", "Ru", "Ru", "Ru", "Ru", "Ru", "Ru", "Ru", "Ru", "Ru", "Ru", "Ru", "Ru", "Ru", "Ru", "Ru", "Ru", "Ru", "Si", "Ru", "Ru", "Ru", "Ru", "Ru", "Ru", "Ru", "Ru", "Ru", "Ru", "Ru", "Ru", "Ru", "Ru", "Ru", "Ru", "Ru", "Ru"], "cell": [[4.682946, 5.046903, 0.0], [-4.682946, 5.046903, 0.0], [0.0, -1.429956, 23.09771]], "positions": [[1.943843, 5.597251, 18.016977], [-1.93018, 3.076876, 18.024285], [-0.395714, -0.155095, 19.05231], [0.415914, 2.362238, 19.064018], [1.951955, 4.171886, 20.268084], [-1.943615, 1.648734, 20.269526], [-0.382684, 3.451229, 21.383788], [0.396179, 0.926602, 21.385636], [-2.726407, 2.720936, 22.548956], [2.736433, 5.238366, 22.546087], [-0.385621, 8.483259, 0.571609], [0.396871, 5.961083, 0.572804], [1.956779, 2.698104, 1.731806], [-1.947125, 5.222223, 1.731979], [-0.389718, 7.025298, 2.851881], [-4.283767, 4.501197, 2.852089], [-2.745312, 6.300124, 4.032206], [2.753564, 3.778128, 4.03451], [-0.399606, 5.59353, 5.110948], [0.408535, 8.117711, 5.109095], [-0.376126, 6.35278, 16.76714], [0.394306, 3.820169, 16.765932], [1.946532, 5.589593, 15.51848], [2.716254, 3.074032, 15.529799], [-0.402868, 4.885132, 14.445914], [0.417602, 2.352616, 14.470117], [1.953536, 4.159405, 13.261948], [-1.943574, 1.635411, 13.260715], [-0.38436, 3.445917, 12.157065], [0.395706, 5.974728, 12.16834], [1.952624, 2.695306, 10.98645], [2.736063, 5.223778, 10.982304], [-0.389321, 1.988849, 9.870563], [0.398508, 4.513216, 9.872838], [1.936811, 6.309142, 8.687695], [2.756867, 3.788943, 8.687271], [-0.398925, 5.59923, 7.611794], [0.406359, 3.076317, 7.611093], [1.937965, 4.864448, 6.36146], [-1.928588, 7.388287, 6.36107], [-2.735345, 5.595343, 18.021797], [2.717333, 3.082213, 18.005483], [-0.401536, 4.896341, 19.088462], [0.421094, 7.411726, 19.096065], [-2.726248, 4.165226, 20.2698], [-1.947387, 6.697544, 20.265139], [4.295594, 3.4557, 21.390093], [0.39346, 5.980549, 21.37116], [1.952332, 2.711269, 22.54255], [-1.945681, 5.243618, 22.542997], [-0.387166, 3.43688, 0.573168], [0.396551, 0.910078, 0.569494], [1.956236, 7.743529, 1.731103], [2.736857, 5.222338, 1.732899], [-0.389894, 1.977488, 2.851607], [0.399119, 4.499647, 2.852857], [1.937427, 6.302979, 4.034679], [-1.927445, 3.779982, 4.035619], [-0.400287, 0.547717, 5.10848], [0.409273, 3.069426, 5.108782], [-0.397243, 1.292142, 16.766555], [-4.212065, 3.735666, 16.76878], [-2.733247, 5.587327, 15.513529], [-1.931916, 3.068522, 15.510705], [-0.395156, -0.165359, 14.485154], [0.423054, 7.401011, 14.437193], [-2.724373, 4.152503, 13.260019], [-1.948395, 6.685707, 13.264887], [-0.389434, 8.496974, 12.149423], [0.397204, 0.921373, 12.154139], [-2.72681, 2.707148, 10.978758], [-1.94455, 5.229647, 10.985201], [-0.386754, 7.035935, 9.872146], [-4.285367, 4.510033, 9.874198], [-2.745748, 6.311275, 8.686339], [-1.928565, 3.786826, 8.686643], [-0.397212, 0.551812, 7.609314], [0.407279, 8.122522, 7.61081], [-2.744928, 4.864879, 6.361794], [-1.928849, 2.341639, 6.359157]]}}, {"cell": "(11-22) twin boundary with one Si", "site": "in place of one Ru, 0.0 Å from site 2, with like sites only 2.65 Å apart, 12 neighbours at 2.59–2.73 Å and the next at 3.74", "energy_from_the_grain_eV": -0.06, "k_mesh": [5, 5, 2], "energy_eV": -466000.5355913412, "stress_GPa": [[2.3005, 0.104, 0.0043], [0.104, 1.3758, -0.047], [0.0043, -0.047, 0.1116]], "total_site_moment_bohr_magnetons": 0.0, "start_made_by": "relaxation in the learned potential PET-OMat", "start_angstrom": {"symbols": ["Ru", "Ru", "Ru", "Ru", "Ru", "Ru", "Ru", "Ru", "Ru", "Ru", "Ru", "Ru", "Ru", "Ru", "Ru", "Ru", "Ru", "Ru", "Ru", "Ru", "Ru", "Ru", "Ru", "Ru", "Ru", "Ru", "Ru", "Ru", "Ru", "Ru", "Ru", "Ru", "Ru", "Ru", "Ru", "Ru", "Ru", "Ru", "Ru", "Ru", "Ru", "Ru", "Ru", "Ru", "Ru", "Ru", "Ru", "Ru", "Ru", "Ru", "Ru", "Ru", "Ru", "Ru", "Ru", "Ru", "Ru", "Si", "Ru", "Ru", "Ru", "Ru", "Ru", "Ru", "Ru", "Ru", "Ru", "Ru", "Ru", "Ru", "Ru", "Ru", "Ru", "Ru", "Ru", "Ru", "Ru", "Ru", "Ru", "Ru"], "cell": [[4.682946, 5.046903, 0.0], [-4.682946, 5.046903, 0.0], [0.0, -1.429956, 23.09771]], "positions": [[1.942804, 5.600838, 18.019241], [-1.930585, 3.077553, 18.018448], [-0.402552, -0.153372, 19.092103], [0.41462, 2.368937, 19.091116], [1.951865, 4.170284, 20.273666], [-1.940727, 1.647313, 20.274788], [-0.383271, 3.449781, 21.391082], [0.395379, 0.927417, 21.393368], [-2.729803, 2.709968, 22.551301], [2.740736, 5.235301, 22.551403], [-0.386072, 8.481856, 0.573411], [0.397296, 5.955782, 0.574327], [1.956462, 2.691698, 1.738052], [-1.929741, 5.221463, 1.729302], [-0.387868, 7.026319, 2.854951], [-4.294741, 4.496011, 2.857049], [-2.737137, 6.291372, 4.048323], [2.751967, 3.773647, 4.037083], [-0.41687, 5.586282, 5.084855], [0.409407, 8.122756, 5.106135], [-0.40321, 6.330203, 16.766703], [0.41509, 3.806238, 16.766461], [1.945144, 5.594828, 15.51772], [2.74976, 3.07159, 15.518281], [-0.403171, 4.884605, 14.442904], [0.414789, 2.360247, 14.444052], [1.954033, 4.161529, 13.257786], [-1.941647, 1.6376, 13.25795], [-0.385579, 3.449631, 12.147626], [0.397433, 5.972641, 12.1475], [1.954788, 2.701051, 10.975792], [2.738848, 5.22259, 10.975571], [-0.385754, 1.986392, 9.866643], [0.400148, 4.513594, 9.864692], [1.941841, 6.314488, 8.675664], [2.754453, 3.787729, 8.685372], [-0.403868, 5.601298, 7.595838], [0.398838, 3.078402, 7.606408], [1.938274, 4.864947, 6.360904], [-1.923523, 7.386204, 6.332154], [-2.739971, 5.600445, 18.020014], [2.752325, 3.077604, 18.018536], [-0.402502, 4.893477, 19.092559], [0.413811, 7.416512, 19.091994], [-2.729854, 4.171386, 20.275064], [-1.939525, 6.694707, 20.274131], [4.298584, 3.453877, 21.396758], [0.394922, 5.975082, 21.390084], [1.957651, 2.710412, 22.554451], [-1.944698, 5.22906, 22.564338], [-0.383976, 3.434797, 0.576635], [0.396715, 0.909791, 0.577157], [1.962846, 7.733597, 1.741716], [2.739088, 5.218856, 1.75368], [-0.403752, 1.979903, 2.856025], [0.406072, 4.509663, 2.834354], [1.941691, 6.301034, 4.025988], [-1.930876, 3.778171, 4.050718], [-0.401148, 0.544378, 5.099194], [0.414409, 3.056219, 5.123437], [-0.403283, 1.283241, 16.767219], [-4.267502, 3.806293, 16.766918], [-2.737644, 5.594841, 15.518112], [-1.933035, 3.071643, 15.518096], [-0.403132, -0.162644, 14.443221], [0.414787, 7.40693, 14.4439], [-2.728972, 4.160752, 13.257553], [-1.942242, 6.683947, 13.257605], [-0.385786, 8.495255, 12.148453], [0.397446, 0.925312, 12.148966], [-2.726808, 2.700625, 10.975708], [-1.943789, 5.225031, 10.976382], [-0.387988, 7.035762, 9.862323], [-4.284387, 4.508983, 9.868501], [-2.746264, 6.306847, 8.673017], [-1.921077, 3.787597, 8.684779], [-0.400332, 0.547587, 7.611448], [0.416223, 8.126545, 7.607318], [-2.752368, 4.88245, 6.380088], [-1.926609, 2.341159, 6.371082]]}, "relaxed_by_dft_angstrom": {"symbols": ["Ru", "Ru", "Ru", "Ru", "Ru", "Ru", "Ru", "Ru", "Ru", "Ru", "Ru", "Ru", "Ru", "Ru", "Ru", "Ru", "Ru", "Ru", "Ru", "Ru", "Ru", "Ru", "Ru", "Ru", "Ru", "Ru", "Ru", "Ru", "Ru", "Ru", "Ru", "Ru", "Ru", "Ru", "Ru", "Ru", "Ru", "Ru", "Ru", "Ru", "Ru", "Ru", "Ru", "Ru", "Ru", "Ru", "Ru", "Ru", "Ru", "Ru", "Ru", "Ru", "Ru", "Ru", "Ru", "Ru", "Ru", "Si", "Ru", "Ru", "Ru", "Ru", "Ru", "Ru", "Ru", "Ru", "Ru", "Ru", "Ru", "Ru", "Ru", "Ru", "Ru", "Ru", "Ru", "Ru", "Ru", "Ru", "Ru", "Ru"], "cell": [[4.682946, 5.046903, 0.0], [-4.682946, 5.046903, 0.0], [0.0, -1.429956, 23.09771]], "positions": [[1.944315, 5.598543, 18.017281], [-1.931734, 3.075661, 18.017742], [-0.402611, -0.158802, 19.091459], [0.413163, 2.365082, 19.091315], [1.951864, 4.165563, 20.271091], [-1.940827, 1.647432, 20.275148], [-0.382994, 3.441563, 21.38739], [0.395365, 0.919798, 21.391788], [-2.730763, 2.705369, 22.54666], [2.742411, 5.228319, 22.547182], [-0.387302, 8.478912, 0.577901], [0.397346, 5.943737, 0.57222], [1.957189, 2.689744, 1.734538], [-1.934257, 5.214274, 1.730117], [-0.386769, 7.030883, 2.853906], [-4.284746, 4.490885, 2.861984], [-2.733631, 6.303097, 4.0548], [2.75605, 3.776497, 4.037688], [-0.419431, 5.593509, 5.08125], [0.414375, 8.121247, 5.104814], [-0.402141, 6.3304, 16.766417], [0.413063, 3.806807, 16.765283], [1.944139, 5.598184, 15.517252], [2.750522, 3.075797, 15.519023], [-0.403373, 4.8883, 14.443971], [0.416024, 2.364125, 14.443401], [1.954637, 4.164185, 13.257218], [-1.94214, 1.640499, 13.258433], [-0.384699, 3.451515, 12.147665], [0.397697, 5.975895, 12.146627], [1.95477, 2.705912, 10.977604], [2.737662, 5.224627, 10.976038], [-0.385779, 1.991356, 9.872787], [0.402227, 4.52325, 9.864196], [1.945742, 6.319071, 8.664793], [2.75546, 3.788464, 8.692695], [-0.40242, 5.608825, 7.602396], [0.397654, 3.081694, 7.614961], [1.933773, 4.870548, 6.35898], [-1.923555, 7.388958, 6.332387], [-2.740499, 5.599181, 18.019191], [2.750911, 3.07463, 18.017706], [-0.402796, 4.889662, 19.093813], [0.414085, 7.409824, 19.095191], [-2.728666, 4.165178, 20.271999], [-1.939557, 6.686762, 20.27483], [4.297504, 3.454295, 21.399245], [0.394404, 5.971662, 21.390592], [1.956272, 2.704503, 22.553817], [-1.942622, 5.233121, 22.569646], [-0.384788, 3.436004, 0.574462], [0.395562, 0.901893, 0.573766], [1.96686, 7.726672, 1.732725], [2.734218, 5.223027, 1.758077], [-0.411947, 1.971616, 2.856042], [0.393299, 4.49617, 2.839787], [1.945726, 6.297564, 4.022437], [-1.94131, 3.770226, 4.045079], [-0.400487, 0.534381, 5.110816], [0.418823, 3.047333, 5.130853], [-0.402067, 1.284188, 16.767893], [-4.26926, 3.806605, 16.764735], [-2.737378, 5.598293, 15.518546], [-1.933582, 3.074646, 15.516993], [-0.403009, -0.15916, 14.443442], [0.415015, 7.411414, 14.442584], [-2.728604, 4.164462, 13.257437], [-1.943261, 6.686936, 13.257222], [-0.385318, 8.49756, 12.149819], [0.39733, 0.930307, 12.146821], [-2.728414, 2.705535, 10.973399], [-1.943763, 5.22721, 10.977725], [-0.386911, 7.042088, 9.864841], [-4.286108, 4.514458, 9.871193], [-2.746886, 6.306455, 8.670746], [-1.92275, 3.792901, 8.683153], [-0.40043, 0.552638, 7.615897], [0.412377, 8.132018, 7.605508], [-2.734055, 4.883297, 6.376758], [-1.92729, 2.34886, 6.360358]]}}, {"cell": "clean Σ7(0001) twist boundary", "k_mesh": [5, 5, 1], "energy_eV": -494812.4085025816, "stress_GPa": [[0.6578, 0.0154, 0.0758], [0.0154, 0.58, 0.4806], [0.0758, 0.4806, -0.583]], "total_site_moment_bohr_magnetons": 0.0, "start_made_by": "relaxation in the learned potential PET-OMat", "start_angstrom": {"symbols": ["Ru", "Ru", "Ru", "Ru", "Ru", "Ru", "Ru", "Ru", "Ru", "Ru", "Ru", "Ru", "Ru", "Ru", "Ru", "Ru", "Ru", "Ru", "Ru", "Ru", "Ru", "Ru", "Ru", "Ru", "Ru", "Ru", "Ru", "Ru", "Ru", "Ru", "Ru", "Ru", "Ru", "Ru", "Ru", "Ru", "Ru", "Ru", "Ru", "Ru", "Ru", "Ru", "Ru", "Ru", "Ru", "Ru", "Ru", "Ru", "Ru", "Ru", "Ru", "Ru", "Ru", "Ru", "Ru", "Ru", "Ru", "Ru", "Ru", "Ru", "Ru", "Ru", "Ru", "Ru", "Ru", "Ru", "Ru", "Ru", "Ru", "Ru", "Ru", "Ru", "Ru", "Ru", "Ru", "Ru", "Ru", "Ru", "Ru", "Ru", "Ru", "Ru", "Ru", "Ru"], "cell": [[6.75925, 2.341473, 0.0], [1.35185, 7.024419, 0.0], [0.225308, 2.809767, 25.827049]], "positions": [[0.902868, 3.211576, 22.634739], [6.273424, 4.771866, 20.570507], [2.272997, 5.568204, 22.641307], [0.995891, 4.755861, 20.528429], [3.634771, 7.895809, 22.659712], [2.262351, 7.191777, 20.583], [4.953037, 10.230827, 22.644286], [3.587868, 9.466134, 20.482817], [4.951775, 5.563034, 22.679891], [3.578474, 4.743721, 20.551294], [6.321469, 7.865378, 22.657082], [4.992962, 7.099325, 20.512741], [7.659033, 10.244788, 22.645814], [6.302421, 9.418321, 20.603267], [0.686711, 0.401295, 1.081702], [7.665914, 11.79725, 24.779835], [2.037118, 2.747386, 1.080806], [0.915997, 4.772589, 24.774962], [3.38613, 5.085299, 1.077103], [2.259016, 7.119687, 24.779676], [4.741876, 7.427949, 1.081066], [3.609691, 9.457248, 24.762253], [4.742724, 2.742212, 1.099537], [3.611227, 4.769961, 24.778631], [6.094287, 5.078427, 1.082655], [4.96678, 7.113478, 24.78574], [7.437415, 7.425723, 1.085965], [6.316775, 9.451075, 24.780367], [2.073836, 7.429092, 5.292091], [7.447708, 8.988986, 3.225661], [2.058842, 2.777042, 5.256673], [0.695641, 1.953935, 3.215358], [3.355308, 5.101786, 5.345286], [2.030174, 4.332796, 3.208727], [4.771797, 7.448068, 5.310386], [3.399852, 6.637977, 3.18046], [4.764372, 2.740607, 5.386003], [3.401707, 1.964692, 3.215275], [6.095573, 5.000514, 5.281654], [4.718445, 4.304192, 3.206577], [7.356886, 7.44464, 5.325313], [6.078654, 6.628881, 3.219114], [1.527866, 5.028132, 16.110754], [6.664718, 7.181141, 18.223745], [4.035603, 4.066397, 16.116173], [2.498455, 3.848061, 18.25843], [7.931295, 10.066205, 16.132493], [6.378504, 9.893301, 18.171444], [3.668701, 6.715937, 16.137154], [2.118374, 6.446765, 18.192878], [6.184978, 5.710265, 16.138042], [4.672639, 5.524188, 18.300774], [3.288831, 9.412189, 16.096887], [0.430285, 2.116533, 18.216664], [5.777623, 8.407314, 16.131516], [4.251338, 8.155354, 18.227038], [1.547048, 5.052375, 11.862162], [6.749485, 7.171768, 13.999498], [4.0543, 4.053639, 11.860983], [2.508498, 3.827598, 13.985798], [7.913766, 10.072383, 11.869683], [6.371462, 9.851587, 13.999765], [3.662779, 6.722991, 11.852136], [2.12053, 6.497933, 13.99763], [6.176185, 5.726581, 11.863688], [4.634583, 5.501326, 14.008517], [1.924368, 2.37216, 11.861516], [0.383234, 2.151433, 13.992624], [5.788143, 8.395804, 11.874574], [4.242523, 8.169536, 14.001038], [1.635983, 5.043784, 7.643166], [6.769664, 7.19568, 9.746989], [4.04586, 4.058929, 7.639888], [2.518893, 3.815795, 9.731402], [7.87046, 10.105978, 7.635613], [5.010824, 2.811502, 9.765272], [3.630803, 6.701983, 7.554616], [2.112703, 6.516207, 9.725546], [6.170389, 5.782035, 7.66414], [4.627182, 5.50647, 9.725727], [1.912656, 2.330351, 7.690208], [0.361871, 2.15711, 9.729363], [5.796156, 8.373907, 7.608014], [4.259148, 8.157594, 9.742872]]}, "relaxed_by_dft_angstrom": {"symbols": ["Ru", "Ru", "Ru", "Ru", "Ru", "Ru", "Ru", "Ru", "Ru", "Ru", "Ru", "Ru", "Ru", "Ru", "Ru", "Ru", "Ru", "Ru", "Ru", "Ru", "Ru", "Ru", "Ru", "Ru", "Ru", "Ru", "Ru", "Ru", "Ru", "Ru", "Ru", "Ru", "Ru", "Ru", "Ru", "Ru", "Ru", "Ru", "Ru", "Ru", "Ru", "Ru", "Ru", "Ru", "Ru", "Ru", "Ru", "Ru", "Ru", "Ru", "Ru", "Ru", "Ru", "Ru", "Ru", "Ru", "Ru", "Ru", "Ru", "Ru", "Ru", "Ru", "Ru", "Ru", "Ru", "Ru", "Ru", "Ru", "Ru", "Ru", "Ru", "Ru", "Ru", "Ru", "Ru", "Ru", "Ru", "Ru", "Ru", "Ru", "Ru", "Ru", "Ru", "Ru"], "cell": [[6.75925, 2.341473, 0.0], [1.35185, 7.024419, 0.0], [0.225308, 2.809767, 25.827049]], "positions": [[0.908792, 3.205476, 22.630252], [6.289533, 4.764894, 20.567296], [2.272858, 5.557547, 22.635755], [0.986373, 4.737231, 20.539075], [3.629604, 7.889319, 22.662644], [2.272736, 7.161603, 20.574546], [4.957556, 10.221301, 22.638516], [3.597254, 9.46409, 20.501941], [4.958827, 5.553173, 22.67764], [3.583399, 4.739599, 20.54551], [6.322589, 7.866634, 22.65319], [4.987436, 7.086538, 20.51908], [7.662405, 10.235023, 22.640287], [6.300674, 9.409823, 20.586335], [0.688528, 0.401273, 1.095444], [7.66629, 11.79822, 24.766783], [2.039298, 2.750667, 1.087625], [0.918363, 4.769259, 24.771678], [3.388663, 5.08893, 1.098839], [2.262864, 7.117142, 24.771539], [4.740085, 7.43395, 1.097937], [3.609862, 9.453592, 24.751876], [4.745325, 2.746498, 1.110454], [3.615456, 4.765013, 24.762643], [6.093595, 5.081548, 1.091955], [4.967098, 7.110065, 24.763826], [7.437149, 7.429977, 1.088748], [6.317033, 9.448626, 24.774463], [2.062757, 7.436791, 5.297872], [7.445714, 8.995305, 3.231039], [2.064392, 2.788939, 5.275507], [0.695929, 1.963811, 3.220875], [3.366294, 5.114991, 5.339251], [2.032436, 4.332841, 3.21257], [4.76922, 7.453279, 5.315918], [3.395908, 6.647746, 3.182224], [4.759841, 2.743291, 5.36512], [3.399234, 1.97564, 3.221279], [6.088373, 5.031912, 5.288662], [4.727035, 4.310366, 3.203161], [7.369325, 7.462649, 5.316503], [6.082201, 6.64078, 3.224191], [1.530126, 5.043136, 16.115482], [6.673588, 7.184978, 18.225622], [4.039669, 4.070057, 16.118487], [2.489797, 3.851593, 18.252466], [7.925754, 10.073951, 16.134712], [6.375124, 9.906801, 18.189666], [3.66809, 6.725406, 16.140739], [2.125283, 6.468551, 18.201953], [6.18271, 5.722132, 16.143165], [4.661313, 5.544233, 18.273199], [3.285354, 9.416169, 16.100107], [0.416734, 2.141605, 18.21412], [5.780229, 8.416187, 16.133762], [4.257736, 8.169572, 18.232619], [1.549224, 5.049625, 11.85374], [6.744457, 7.173854, 14.006943], [4.054473, 4.050647, 11.844917], [2.507241, 3.82872, 14.003605], [7.910844, 10.067573, 11.860994], [6.368734, 9.854477, 14.011397], [3.661501, 6.720672, 11.840802], [2.120823, 6.497823, 14.005657], [6.172593, 5.725614, 11.855891], [4.633011, 5.502563, 14.019895], [1.923936, 2.368489, 11.849815], [0.383732, 2.155296, 13.99988], [5.786143, 8.393932, 11.855855], [4.23963, 8.171379, 14.016644], [1.622238, 5.03875, 7.640122], [6.764555, 7.179211, 9.741753], [4.036976, 4.044691, 7.632622], [2.513121, 3.805672, 9.728886], [7.878681, 10.081303, 7.640669], [5.010843, 2.807336, 9.762901], [3.637635, 6.68282, 7.584277], [2.112224, 6.502581, 9.719521], [6.159208, 5.759993, 7.656279], [4.624528, 5.495915, 9.721134], [1.912095, 2.314523, 7.671173], [0.364678, 2.149043, 9.725783], [5.803502, 8.370088, 7.613211], [4.252063, 8.153317, 9.739669]]}}, {"cell": "Σ7(0001) twist boundary with one Si", "site": "in place of one Ru, 0.2 Å from site 2, 10 neighbours at 2.41–2.84 Å and the next at 3.16", "energy_from_the_grain_eV": -0.673, "k_mesh": [5, 5, 1], "energy_eV": -489561.93568289134, "stress_GPa": [[0.8848, 0.0683, 0.1965], [0.0683, 0.9527, 0.5992], [0.1965, 0.5992, 0.0014]], "total_site_moment_bohr_magnetons": 0.0, "start_made_by": "relaxation in the learned potential PET-OMat", "start_angstrom": {"symbols": ["Ru", "Ru", "Ru", "Ru", "Ru", "Ru", "Ru", "Ru", "Ru", "Ru", "Ru", "Ru", "Ru", "Ru", "Ru", "Ru", "Ru", "Ru", "Ru", "Ru", "Ru", "Ru", "Ru", "Ru", "Ru", "Ru", "Ru", "Ru", "Ru", "Ru", "Ru", "Ru", "Ru", "Ru", "Ru", "Ru", "Ru", "Ru", "Ru", "Ru", "Ru", "Ru", "Ru", "Ru", "Ru", "Ru", "Ru", "Ru", "Ru", "Ru", "Ru", "Ru", "Ru", "Ru", "Ru", "Ru", "Ru", "Ru", "Ru", "Ru", "Ru", "Ru", "Ru", "Ru", "Ru", "Ru", "Ru", "Ru", "Ru", "Ru", "Ru", "Ru", "Ru", "Ru", "Ru", "Ru", "Ru", "Ru", "Ru", "Ru", "Si", "Ru", "Ru", "Ru"], "cell": [[6.75925, 2.341473, 0.0], [1.35185, 7.024419, 0.0], [0.225308, 2.809767, 25.827049]], "positions": [[0.958783, 3.278992, 22.637398], [6.343812, 4.849061, 20.572761], [2.315592, 5.629961, 22.644059], [1.021796, 4.813219, 20.522979], [3.675861, 7.952696, 22.674697], [2.324033, 7.231599, 20.563169], [5.004748, 10.288347, 22.648016], [3.652147, 9.520758, 20.534754], [5.001059, 5.620366, 22.680338], [3.615101, 4.792451, 20.553529], [6.37039, 7.938084, 22.65921], [5.041754, 7.140564, 20.527013], [7.719999, 10.308149, 22.647724], [6.364084, 9.487483, 20.600478], [0.734058, 0.481582, 1.102489], [7.712534, 11.871205, 24.773323], [2.086123, 2.824709, 1.103871], [0.965257, 4.842441, 24.777159], [3.432492, 5.160616, 1.112108], [2.310318, 7.18773, 24.781288], [4.786325, 7.511068, 1.109723], [3.657245, 9.5241, 24.764905], [4.787472, 2.815676, 1.123969], [3.660849, 4.836685, 24.771521], [6.143842, 5.154511, 1.103812], [5.015159, 7.180341, 24.775733], [7.486178, 7.504028, 1.099751], [6.365414, 9.521475, 24.786415], [2.115346, 7.525345, 5.31141], [7.499146, 9.081155, 3.233918], [2.129639, 2.892381, 5.458789], [0.76381, 2.051147, 3.243805], [3.423963, 5.188301, 5.319048], [2.079628, 4.389471, 3.232389], [4.793876, 7.50204, 5.325841], [3.435546, 6.727744, 3.180551], [4.815832, 2.806151, 5.360223], [3.424057, 2.056326, 3.252296], [6.128314, 5.116218, 5.277279], [4.771766, 4.379225, 3.207765], [7.40916, 7.552904, 5.282003], [6.125118, 6.72117, 3.229511], [1.487796, 4.982405, 16.110894], [6.641275, 7.116257, 18.224045], [3.998183, 4.009117, 16.123917], [2.459223, 3.806407, 18.256349], [7.878326, 10.005118, 16.135448], [6.316052, 9.822754, 18.185367], [3.621484, 6.662222, 16.145473], [2.072322, 6.413781, 18.215913], [6.144124, 5.654852, 16.141557], [4.624843, 5.498686, 18.262035], [3.241595, 9.35487, 16.110183], [0.37802, 2.061601, 18.219113], [5.733995, 8.341519, 16.133357], [4.199662, 8.113345, 18.253444], [1.504697, 4.983324, 11.852653], [6.703258, 7.103078, 14.001796], [4.012413, 3.982592, 11.853307], [2.463558, 3.759503, 14.00478], [7.865729, 9.99373, 11.8593], [6.322299, 9.785751, 14.008035], [3.619631, 6.648877, 11.847121], [2.078268, 6.433048, 14.003671], [6.12842, 5.654999, 11.858328], [4.59057, 5.435923, 14.020517], [1.879505, 2.299091, 11.833774], [0.342946, 2.086087, 13.999192], [5.75173, 8.321639, 11.854539], [4.194879, 8.106861, 14.019623], [1.550809, 4.962471, 7.622497], [6.727775, 7.096191, 9.725752], [3.982662, 3.97472, 7.595447], [2.470731, 3.730119, 9.745989], [7.849788, 9.95512, 7.631651], [4.959745, 2.743118, 9.762147], [3.630329, 6.60766, 7.594106], [2.076945, 6.428532, 9.713939], [6.063934, 5.68232, 7.648763], [4.574861, 5.416695, 9.722847], [1.855891, 2.153917, 7.711937], [0.328484, 2.071508, 9.725821], [5.819039, 8.321184, 7.601179], [4.217757, 8.092832, 9.759275]]}, "relaxed_by_dft_angstrom": {"symbols": ["Ru", "Ru", "Ru", "Ru", "Ru", "Ru", "Ru", "Ru", "Ru", "Ru", "Ru", "Ru", "Ru", "Ru", "Ru", "Ru", "Ru", "Ru", "Ru", "Ru", "Ru", "Ru", "Ru", "Ru", "Ru", "Ru", "Ru", "Ru", "Ru", "Ru", "Ru", "Ru", "Ru", "Ru", "Ru", "Ru", "Ru", "Ru", "Ru", "Ru", "Ru", "Ru", "Ru", "Ru", "Ru", "Ru", "Ru", "Ru", "Ru", "Ru", "Ru", "Ru", "Ru", "Ru", "Ru", "Ru", "Ru", "Ru", "Ru", "Ru", "Ru", "Ru", "Ru", "Ru", "Ru", "Ru", "Ru", "Ru", "Ru", "Ru", "Ru", "Ru", "Ru", "Ru", "Ru", "Ru", "Ru", "Ru", "Ru", "Ru", "Si", "Ru", "Ru", "Ru"], "cell": [[6.75925, 2.341473, 0.0], [1.35185, 7.024419, 0.0], [0.225308, 2.809767, 25.827049]], "positions": [[0.9568, 3.26183, 22.639218], [6.340466, 4.823882, 20.58184], [2.317591, 5.611499, 22.643584], [1.025972, 4.787653, 20.533587], [3.677564, 7.938914, 22.676419], [2.323793, 7.21068, 20.573123], [5.006674, 10.270983, 22.646431], [3.640271, 9.508233, 20.512917], [5.002591, 5.606566, 22.68015], [3.616919, 4.781641, 20.553425], [6.368402, 7.921629, 22.661792], [5.037337, 7.125821, 20.525435], [7.715592, 10.288328, 22.649869], [6.362935, 9.466623, 20.595814], [0.738839, 0.469122, 1.104205], [7.712654, 11.853614, 24.778679], [2.090952, 2.808329, 1.103551], [0.967673, 4.828403, 24.777253], [3.434202, 5.144374, 1.110405], [2.312493, 7.169987, 24.781028], [4.790426, 7.496025, 1.104994], [3.658111, 9.508812, 24.764451], [4.788779, 2.798766, 1.123563], [3.660401, 4.821653, 24.769235], [6.150174, 5.136341, 1.101229], [5.016947, 7.164955, 24.780403], [7.494643, 7.486738, 1.096912], [6.366019, 9.506373, 24.793538], [2.126066, 7.502164, 5.302797], [7.506474, 9.063433, 3.235126], [2.139145, 2.859234, 5.431232], [0.767573, 2.031196, 3.242267], [3.419741, 5.173113, 5.329423], [2.080475, 4.374481, 3.239802], [4.810159, 7.480652, 5.32258], [3.446467, 6.707813, 3.181879], [4.832054, 2.800235, 5.364245], [3.440633, 2.032456, 3.248854], [6.141188, 5.081626, 5.285472], [4.778761, 4.363086, 3.213553], [7.417501, 7.533062, 5.296669], [6.130484, 6.701114, 3.22896], [1.487117, 4.994946, 16.11165], [6.640902, 7.135537, 18.227337], [3.995348, 4.021497, 16.120901], [2.45957, 3.823638, 18.263713], [7.878236, 10.022798, 16.136338], [6.320691, 9.847373, 18.188305], [3.622194, 6.678572, 16.147032], [2.075362, 6.42911, 18.204404], [6.142719, 5.671015, 16.145501], [4.621764, 5.509083, 18.263321], [3.243275, 9.369227, 16.094252], [0.381415, 2.089883, 18.220629], [5.733931, 8.362878, 16.139269], [4.204232, 8.119638, 18.250954], [1.495767, 5.000054, 11.854228], [6.70342, 7.12281, 14.000527], [4.013271, 3.994561, 11.855569], [2.461837, 3.777468, 14.000816], [7.863012, 10.014076, 11.859777], [6.321964, 9.800307, 13.999428], [3.614205, 6.662684, 11.8525], [2.07467, 6.448843, 13.995227], [6.125257, 5.676651, 11.860639], [4.590382, 5.452497, 14.019269], [1.871132, 2.316825, 11.833437], [0.339559, 2.101643, 13.999847], [5.748963, 8.339792, 11.863921], [4.194948, 8.121087, 14.017808], [1.535814, 4.985531, 7.629822], [6.713813, 7.123087, 9.725528], [3.975258, 3.986458, 7.599636], [2.467223, 3.750404, 9.751277], [7.837941, 9.983129, 7.61762], [4.959637, 2.760904, 9.75858], [3.609628, 6.616378, 7.576713], [2.070095, 6.450364, 9.715602], [6.057596, 5.713709, 7.639228], [4.57085, 5.435004, 9.72965], [1.873704, 2.177995, 7.731983], [0.321136, 2.095468, 9.712284], [5.789625, 8.339748, 7.600661], [4.211778, 8.107187, 9.761009]]}}, {"cell": "Σ7(0001) twist boundary with one Si", "site": "in place of one Ru, 0.2 Å from site 6, 10 neighbours at 2.41–2.81 Å and the next at 3.17", "energy_from_the_grain_eV": -0.652, "k_mesh": [5, 5, 1], "energy_eV": -489561.9142959423, "stress_GPa": [[0.8751, -0.012, 0.0655], [-0.012, 0.9287, 0.1553], [0.0655, 0.1553, 0.0381]], "total_site_moment_bohr_magnetons": 0.0, "start_made_by": "relaxation in the learned potential PET-OMat", "start_angstrom": {"symbols": ["Ru", "Si", "Ru", "Ru", "Ru", "Ru", "Ru", "Ru", "Ru", "Ru", "Ru", "Ru", "Ru", "Ru", "Ru", "Ru", "Ru", "Ru", "Ru", "Ru", "Ru", "Ru", "Ru", "Ru", "Ru", "Ru", "Ru", "Ru", "Ru", "Ru", "Ru", "Ru", "Ru", "Ru", "Ru", "Ru", "Ru", "Ru", "Ru", "Ru", "Ru", "Ru", "Ru", "Ru", "Ru", "Ru", "Ru", "Ru", "Ru", "Ru", "Ru", "Ru", "Ru", "Ru", "Ru", "Ru", "Ru", "Ru", "Ru", "Ru", "Ru", "Ru", "Ru", "Ru", "Ru", "Ru", "Ru", "Ru", "Ru", "Ru", "Ru", "Ru", "Ru", "Ru", "Ru", "Ru", "Ru", "Ru", "Ru", "Ru", "Ru", "Ru", "Ru", "Ru"], "cell": [[6.75925, 2.341473, 0.0], [1.35185, 7.024419, 0.0], [0.225308, 2.809767, 25.827049]], "positions": [[1.101747, 3.230973, 22.652114], [6.429948, 4.888582, 20.636617], [2.447311, 5.57884, 22.633245], [1.135879, 4.803971, 20.488484], [3.800862, 7.913129, 22.675641], [2.475763, 7.139314, 20.533556], [5.153083, 10.237485, 22.625004], [3.799877, 9.485164, 20.523811], [5.137767, 5.573871, 22.675145], [3.706367, 4.749748, 20.529354], [6.50032, 7.891523, 22.652974], [5.16282, 7.125891, 20.512328], [7.865026, 10.254054, 22.648795], [6.509478, 9.436229, 20.567913], [0.867964, 0.424098, 1.091857], [7.848788, 11.820146, 24.749754], [2.226287, 2.772387, 1.09271], [1.100248, 4.795015, 24.769964], [3.572599, 5.111062, 1.102433], [2.449322, 7.134107, 24.777117], [4.925626, 7.453751, 1.091625], [3.801344, 9.475704, 24.760933], [4.926453, 2.767777, 1.110219], [3.795689, 4.784167, 24.762731], [6.280534, 5.101638, 1.092737], [5.148154, 7.133849, 24.766378], [7.621588, 7.453292, 1.083969], [6.501911, 9.468831, 24.775781], [2.209572, 7.47236, 5.326144], [7.624638, 9.029844, 3.221081], [2.292177, 2.83352, 5.308115], [0.893905, 1.986973, 3.222558], [3.563969, 5.129162, 5.302668], [2.218924, 4.348182, 3.222748], [4.925105, 7.422556, 5.332885], [3.567715, 6.682381, 3.180364], [4.909844, 2.774661, 5.389578], [3.579853, 1.982901, 3.22451], [6.291252, 5.056126, 5.299983], [4.923895, 4.328728, 3.217708], [7.576551, 7.487085, 5.264387], [6.260032, 6.660622, 3.222363], [1.361953, 5.021792, 16.09895], [6.54449, 7.158208, 18.223703], [3.865589, 4.053003, 16.117951], [2.345398, 3.839448, 18.255322], [7.734645, 10.063528, 16.162248], [6.142543, 9.858633, 18.193637], [3.481336, 6.706626, 16.14814], [1.908326, 6.463521, 18.200101], [6.020949, 5.696222, 16.159949], [4.498142, 5.56873, 18.217793], [3.09939, 9.392352, 16.139956], [0.251369, 2.099759, 18.349812], [5.603238, 8.382204, 16.140343], [4.085222, 8.119035, 18.28454], [1.369603, 5.02572, 11.864297], [6.565554, 7.149265, 14.013894], [3.873564, 4.025329, 11.862734], [2.329159, 3.799907, 14.014798], [7.735365, 10.043863, 11.871417], [6.191045, 9.830932, 14.023585], [3.487422, 6.701148, 11.849342], [1.94024, 6.482308, 14.016694], [5.992804, 5.704682, 11.865786], [4.458512, 5.483604, 14.023368], [1.743762, 2.345706, 11.858036], [0.206807, 2.131427, 14.015839], [5.606925, 8.373036, 11.858157], [4.058543, 8.152941, 14.038725], [1.418446, 5.022716, 7.682916], [6.582573, 7.15254, 9.735026], [3.851773, 3.982794, 7.626689], [2.334492, 3.770456, 9.737768], [7.749189, 10.040497, 7.637523], [4.843058, 2.799169, 9.775936], [3.505988, 6.68124, 7.576824], [1.947325, 6.482095, 9.73731], [5.947773, 5.757389, 7.65676], [4.437715, 5.45895, 9.73394], [1.699842, 2.275424, 7.649278], [0.179753, 2.125862, 9.737752], [5.635835, 8.369853, 7.652506], [4.065318, 8.139634, 9.734487]]}, "relaxed_by_dft_angstrom": {"symbols": ["Ru", "Si", "Ru", "Ru", "Ru", "Ru", "Ru", "Ru", "Ru", "Ru", "Ru", "Ru", "Ru", "Ru", "Ru", "Ru", "Ru", "Ru", "Ru", "Ru", "Ru", "Ru", "Ru", "Ru", "Ru", "Ru", "Ru", "Ru", "Ru", "Ru", "Ru", "Ru", "Ru", "Ru", "Ru", "Ru", "Ru", "Ru", "Ru", "Ru", "Ru", "Ru", "Ru", "Ru", "Ru", "Ru", "Ru", "Ru", "Ru", "Ru", "Ru", "Ru", "Ru", "Ru", "Ru", "Ru", "Ru", "Ru", "Ru", "Ru", "Ru", "Ru", "Ru", "Ru", "Ru", "Ru", "Ru", "Ru", "Ru", "Ru", "Ru", "Ru", "Ru", "Ru", "Ru", "Ru", "Ru", "Ru", "Ru", "Ru", "Ru", "Ru", "Ru", "Ru"], "cell": [[6.75925, 2.341473, 0.0], [1.35185, 7.024419, 0.0], [0.225308, 2.809767, 25.827049]], "positions": [[1.095117, 3.237409, 22.658196], [6.442302, 4.89283, 20.653803], [2.441476, 5.586298, 22.637878], [1.145437, 4.807456, 20.491484], [3.80194, 7.916904, 22.667648], [2.454869, 7.149328, 20.546367], [5.141014, 10.243465, 22.629939], [3.799507, 9.478261, 20.495662], [5.133461, 5.580281, 22.673408], [3.703194, 4.758586, 20.541697], [6.497458, 7.893731, 22.655083], [5.154537, 7.137806, 20.506274], [7.857113, 10.265089, 22.647642], [6.497774, 9.442161, 20.567882], [0.863643, 0.424134, 1.099625], [7.846416, 11.822674, 24.752104], [2.221387, 2.771402, 1.096263], [1.093093, 4.803265, 24.770487], [3.571783, 5.110862, 1.094707], [2.449835, 7.138874, 24.782954], [4.922331, 7.450459, 1.084534], [3.798144, 9.478349, 24.762407], [4.920954, 2.768612, 1.109371], [3.787111, 4.78581, 24.770957], [6.276912, 5.098434, 1.084595], [5.140198, 7.14074, 24.773251], [7.616316, 7.450956, 1.08733], [6.496674, 9.472959, 24.776145], [2.223957, 7.467144, 5.329821], [7.62453, 9.021502, 3.213549], [2.285141, 2.812655, 5.291977], [0.887361, 1.981463, 3.222014], [3.560056, 5.11863, 5.317732], [2.215754, 4.347757, 3.228026], [4.91985, 7.430391, 5.324877], [3.571365, 6.6739, 3.180809], [4.915572, 2.77964, 5.382983], [3.579627, 1.978988, 3.222869], [6.292287, 5.037732, 5.298331], [4.91787, 4.325726, 3.226883], [7.565395, 7.47627, 5.289269], [6.259388, 6.652427, 3.224639], [1.365616, 5.01134, 16.095752], [6.537218, 7.158357, 18.217095], [3.863976, 4.043173, 16.118472], [2.359091, 3.842982, 18.255011], [7.738573, 10.057305, 16.165138], [6.142414, 9.839257, 18.187006], [3.489798, 6.698173, 16.146595], [1.911511, 6.449739, 18.19643], [6.024334, 5.686856, 16.161757], [4.496294, 5.546244, 18.241956], [3.106208, 9.39069, 16.139837], [0.253177, 2.08421, 18.354795], [5.605913, 8.379202, 16.143816], [4.095338, 8.101612, 18.261247], [1.370536, 5.029348, 11.865643], [6.572202, 7.144233, 14.01326], [3.876433, 4.026492, 11.863772], [2.333531, 3.797477, 14.004154], [7.740013, 10.047431, 11.866419], [6.198988, 9.828615, 14.019614], [3.493669, 6.702513, 11.852179], [1.943207, 6.481686, 14.017824], [5.994977, 5.704152, 11.866049], [4.466304, 5.481535, 14.024231], [1.74519, 2.346879, 11.856506], [0.212231, 2.127622, 14.012613], [5.608813, 8.376018, 11.859569], [4.06423, 8.150635, 14.032775], [1.430383, 5.029728, 7.667387], [6.58974, 7.160043, 9.733256], [3.864455, 3.994077, 7.630462], [2.336129, 3.782612, 9.737723], [7.736232, 10.062889, 7.630882], [4.84356, 2.800889, 9.774382], [3.499238, 6.7028, 7.584692], [1.948218, 6.487228, 9.736152], [5.953567, 5.764447, 7.656427], [4.442445, 5.466866, 9.733312], [1.707378, 2.285945, 7.654295], [0.184721, 2.133602, 9.733796], [5.627611, 8.372009, 7.645829], [4.069549, 8.142976, 9.732536]]}}, {"cell": "Σ7(0001) twist boundary with one Si", "site": "in place of one Ru, with the grains slid, 12 neighbours at 2.60–2.71 Å and the next at 3.75", "energy_from_the_grain_eV": -0.31, "k_mesh": [5, 5, 1], "energy_eV": -489561.5730805381, "stress_GPa": [[1.0061, 0.0197, 0.0218], [0.0197, 0.9734, 0.2468], [0.0218, 0.2468, -0.0688]], "total_site_moment_bohr_magnetons": 0.0, "start_made_by": "relaxation in the learned potential PET-OMat", "start_angstrom": {"symbols": ["Ru", "Ru", "Ru", "Ru", "Ru", "Ru", "Ru", "Ru", "Ru", "Ru", "Ru", "Ru", "Ru", "Ru", "Ru", "Ru", "Ru", "Ru", "Ru", "Ru", "Ru", "Ru", "Ru", "Ru", "Ru", "Ru", "Ru", "Ru", "Ru", "Ru", "Ru", "Ru", "Ru", "Ru", "Ru", "Ru", "Ru", "Ru", "Ru", "Ru", "Ru", "Ru", "Ru", "Ru", "Ru", "Ru", "Ru", "Ru", "Ru", "Ru", "Ru", "Ru", "Ru", "Ru", "Ru", "Ru", "Ru", "Ru", "Ru", "Ru", "Ru", "Ru", "Ru", "Ru", "Ru", "Ru", "Ru", "Ru", "Ru", "Ru", "Ru", "Ru", "Ru", "Ru", "Ru", "Ru", "Ru", "Ru", "Ru", "Si", "Ru", "Ru", "Ru", "Ru"], "cell": [[6.75925, 2.341473, 0.0], [1.35185, 7.024419, 0.0], [0.225308, 2.809767, 25.827049]], "positions": [[1.562646, 3.420254, 22.676841], [6.979488, 5.045767, 20.562202], [2.888127, 5.746404, 22.644092], [1.523056, 4.9911, 20.557306], [4.214457, 8.116802, 22.676209], [2.840466, 7.240279, 20.546887], [5.599729, 10.419623, 22.660748], [4.2669, 9.649927, 20.538088], [5.612281, 5.773546, 22.647182], [4.280729, 4.954039, 20.605732], [6.944175, 8.122412, 22.638307], [5.5521, 7.353715, 20.591619], [8.304227, 10.459063, 22.637775], [7.000396, 9.667669, 20.467144], [1.315418, 0.619306, 1.105425], [8.29873, 12.018504, 24.776769], [2.667516, 2.961941, 1.093256], [1.538552, 4.988416, 24.772866], [4.019551, 5.303637, 1.13058], [2.891548, 7.324717, 24.775098], [5.372519, 7.643292, 1.110067], [4.245374, 9.667086, 24.784971], [5.36705, 2.964539, 1.101112], [4.251441, 4.982942, 24.772448], [6.721432, 5.30607, 1.095971], [5.590553, 7.330515, 24.763245], [8.075467, 7.650854, 1.094515], [6.952298, 9.671638, 24.769454], [2.631158, 7.640012, 5.342371], [8.067584, 9.234335, 3.229923], [2.686917, 2.951546, 5.355491], [1.31281, 2.188756, 3.202836], [4.025203, 5.31045, 5.420518], [2.677434, 4.509081, 3.228373], [5.382493, 7.574247, 5.290486], [3.999674, 6.866907, 3.22624], [5.293345, 2.984265, 5.263267], [3.994394, 2.174542, 3.23124], [6.71946, 5.355444, 5.345417], [5.381133, 4.541197, 3.219637], [8.141093, 7.710294, 5.27879], [6.748457, 6.863515, 3.229167], [0.935828, 4.863674, 16.116223], [6.1903, 6.898894, 18.199632], [3.416556, 3.834862, 16.137172], [1.860027, 3.585852, 18.281395], [7.276131, 9.84443, 16.096637], [5.687406, 9.644834, 18.243839], [3.024372, 6.54029, 16.123712], [1.509656, 6.336276, 18.2755], [5.546566, 5.505099, 16.138244], [3.964934, 5.32197, 18.147186], [2.645599, 9.182623, 16.148521], [-0.290331, 1.930362, 18.202249], [5.183247, 8.181786, 16.136315], [3.681445, 8.033082, 18.263865], [0.917175, 4.826124, 11.859084], [6.127949, 6.953085, 14.00471], [3.429817, 3.839697, 11.859314], [1.877934, 3.606644, 14.031294], [7.292122, 9.851777, 11.859309], [5.735468, 9.633659, 14.011098], [3.045075, 6.500792, 11.863244], [1.496468, 6.285818, 13.997318], [5.537218, 5.504039, 11.868187], [4.002281, 5.28694, 13.999158], [1.302862, 2.158125, 11.847659], [-0.242374, 1.940283, 14.008873], [5.15734, 8.185737, 11.852612], [3.62075, 7.9644, 14.024352], [0.852856, 4.757941, 7.664996], [6.091316, 6.967528, 9.730989], [3.439497, 3.838754, 7.627355], [1.871478, 3.584264, 9.733024], [7.3877, 9.826215, 7.675383], [4.43291, 2.623392, 9.734698], [3.050615, 6.470935, 7.660161], [1.490653, 6.230648, 9.73023], [5.52255, 5.495344, 7.625919], [4.004441, 5.279996, 9.762037], [1.303874, 2.150184, 7.518544], [-0.219925, 1.935201, 9.73162], [5.13326, 8.260947, 7.677713], [3.60056, 7.970035, 9.732849]]}, "relaxed_by_dft_angstrom": {"symbols": ["Ru", "Ru", "Ru", "Ru", "Ru", "Ru", "Ru", "Ru", "Ru", "Ru", "Ru", "Ru", "Ru", "Ru", "Ru", "Ru", "Ru", "Ru", "Ru", "Ru", "Ru", "Ru", "Ru", "Ru", "Ru", "Ru", "Ru", "Ru", "Ru", "Ru", "Ru", "Ru", "Ru", "Ru", "Ru", "Ru", "Ru", "Ru", "Ru", "Ru", "Ru", "Ru", "Ru", "Ru", "Ru", "Ru", "Ru", "Ru", "Ru", "Ru", "Ru", "Ru", "Ru", "Ru", "Ru", "Ru", "Ru", "Ru", "Ru", "Ru", "Ru", "Ru", "Ru", "Ru", "Ru", "Ru", "Ru", "Ru", "Ru", "Ru", "Ru", "Ru", "Ru", "Ru", "Ru", "Ru", "Ru", "Ru", "Ru", "Si", "Ru", "Ru", "Ru", "Ru"], "cell": [[6.75925, 2.341473, 0.0], [1.35185, 7.024419, 0.0], [0.225308, 2.809767, 25.827049]], "positions": [[1.55286, 3.41308, 22.680624], [6.962143, 5.011001, 20.571901], [2.888503, 5.743313, 22.645377], [1.53439, 4.998764, 20.542268], [4.227951, 8.106089, 22.673259], [2.832832, 7.265616, 20.553436], [5.594443, 10.422542, 22.663631], [4.245272, 9.634118, 20.521092], [5.600792, 5.765426, 22.646581], [4.265922, 4.944313, 20.59455], [6.942606, 8.104933, 22.638043], [5.567294, 7.342264, 20.577112], [8.30272, 10.448928, 22.64149], [6.999086, 9.64474, 20.513058], [1.315415, 0.615313, 1.113459], [8.301954, 12.005651, 24.785241], [2.661094, 2.954424, 1.102978], [1.534636, 4.98079, 24.763045], [4.018474, 5.295473, 1.116348], [2.889645, 7.314467, 24.771702], [5.37424, 7.630181, 1.104823], [4.244325, 9.661275, 24.775765], [5.36386, 2.954973, 1.094011], [4.246784, 4.977363, 24.786844], [6.723218, 5.293495, 1.107171], [5.590252, 7.32717, 24.77643], [8.077083, 7.639246, 1.102156], [6.951899, 9.664437, 24.77183], [2.647171, 7.62954, 5.344386], [8.069734, 9.218381, 3.234903], [2.679514, 2.943986, 5.340977], [1.313421, 2.176137, 3.202611], [4.016861, 5.299133, 5.403104], [2.678223, 4.509149, 3.226611], [5.378197, 7.569575, 5.296642], [4.007625, 6.850541, 3.224696], [5.302566, 2.984542, 5.295266], [4.001466, 2.162161, 3.233355], [6.723352, 5.318286, 5.342015], [5.368319, 4.527626, 3.228272], [8.131587, 7.677576, 5.294244], [6.741265, 6.850399, 3.229938], [0.934386, 4.859826, 16.108635], [6.175452, 6.934236, 18.199885], [3.416526, 3.850595, 16.138146], [1.884206, 3.598643, 18.271097], [7.28685, 9.855408, 16.099555], [5.697403, 9.644245, 18.232182], [3.031574, 6.537452, 16.11446], [1.502752, 6.328372, 18.262506], [5.549036, 5.511053, 16.13094], [3.98397, 5.319988, 18.183205], [2.654717, 9.193485, 16.15296], [-0.262905, 1.93221, 18.206929], [5.181363, 8.189556, 16.134837], [3.667299, 8.034084, 18.252263], [0.905278, 4.833567, 11.849302], [6.136691, 6.964731, 14.00536], [3.427994, 3.847116, 11.871131], [1.877171, 3.614886, 14.022293], [7.301842, 9.857846, 11.850446], [5.739275, 9.644891, 14.012747], [3.043688, 6.509976, 11.868398], [1.495534, 6.295398, 14.005977], [5.54648, 5.510761, 11.881524], [4.001789, 5.296203, 13.982867], [1.301841, 2.169122, 11.839464], [-0.239179, 1.941116, 14.013293], [5.158162, 8.202385, 11.858467], [3.626183, 7.976612, 14.016111], [0.859968, 4.766107, 7.653005], [6.087454, 6.987261, 9.725304], [3.450515, 3.865809, 7.631116], [1.878941, 3.605283, 9.726221], [7.381913, 9.850411, 7.65247], [4.430776, 2.634421, 9.72637], [3.043289, 6.478442, 7.625306], [1.48847, 6.246275, 9.730752], [5.520351, 5.522376, 7.626037], [4.004568, 5.289167, 9.78461], [1.300344, 2.168364, 7.579946], [-0.238697, 1.950366, 9.724704], [5.121636, 8.269839, 7.653525], [3.607089, 7.966886, 9.726294]]}}], "run_times": ["r²SCAN lattice constants in the DFT code (2 atoms): 54 s on 16 vCPUs (Intel Xeon).", "r²SCAN equation of state in the DFT code (2 atoms): 19 s on 16 vCPUs (AMD EPYC).", "vibrations with the learned potential PET-OMat (96 atoms): 56 s on 16 vCPUs (AMD EPYC).", "search for sites, and vibrations, with the learned potential PET-OMat, 4 runs (80 to 96 atoms): 157 to 294 s each on 16 vCPUs (AMD EPYC).", "r²SCAN relaxation, 14 runs (80 to 96 atoms): 39 to 637 s each on 16 vCPUs (AMD EPYC, Intel Xeon).", "search for the boundary's structure with the learned potential PET-OMat, 3 runs (80 to 88 atoms): 65 to 67 s each on 16 vCPUs (AMD EPYC)."]}